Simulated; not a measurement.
{"material": "W in Ta at 500 K", "family": "solutes at the grain boundaries of liners, plugs and other chip metals", "design": {"metal": "Ta", "solute": "W", "kelvin": 500}, "subject": "A solute's segregation to high-angle grain boundaries of a metal", "method": "The DFT code: r²SCAN with PAW at 420 eV and Gaussian smearing of 0.2 eV, extrapolated to none, with spin where the host is Co, and a starting spin on solutes that may keep one. One solute lies in a crystal of 96 to 128 atoms, or at one of three high-angle boundaries in a periodic bicrystal of 80 to 112. The learned potential PET-OMat (or PET-MAD, for Ti, and for O and F in Co, Mo and W) picks up to four sites at each, and DFT relaxes them. The boundaries' widths, the harmonic vibrations and the thermal expansion come from such a potential. White and Coghlan's isotherm combines the sites. Each energy is corrected, from DFT's stress, for the strain that the cell would release if the grain could swell or the boundary widen. The boundary's stiffness is the potential's.", "check_against_measurements": {"summary": "No usable free energy of one solute was found measured in any of these metals, so the checks are on others. On fourteen pairs in Cu, Ni, Al, Pt and Nb, the change between two solutes was 0.28 eV off, against 0.46 for predicting no change, and on ten in Fe it was 0.55 against 0.35, mostly since P and S were 1.1 and 0.7 eV too strong, with nearly every large change in the right direction. The measured values were about 0.6 of ours, so the error grows with the strength. Four pairs in hcp metals were checked, which is too few for a verdict. Ca and Y in Mg (−0.37 and −0.25 eV) were near the −0.32 and −0.27 that we derived from single boundaries' profiles (Mouhib 2024, whose own value from the peak is about −0.16, and Robson 2016). Co and Cr in Zr were too strong by 1.2 and 0.5 eV, against tracer diffusion's −0.07 and 0 (Corvalán Moya 2007), and the cause is unchecked. In an as-grown Ru film, which needn't be at equilibrium, one impurity that segregates in our calculation wasn't enriched at the boundaries (Wang and co-workers). Nothing checks the deepest site or the added volume, and the clean boundaries' energies, which the reports print, failed a check against hot metals, by threefold in W and Mo.", "properties": {"free energy of segregation to the boundaries": {"bar": "unchecked", "least_change_taken_as_resolved": "0.7 eV"}}, "failed": {"a clean boundary's energy": "an error in a change of 0.60 in the logarithm, against a bar of 0.30 and 0.50 for predicting no change"}}, "limits": "Three ordered boundaries stand for a polycrystal's. The sites fill independently, so solutes neither attract nor repel one another, beyond their own images 5 to 10 Å away. Whether the solute would dissolve or precipitate isn't tested. A site is set aside if the boundary rebuilds around it and stays so without the solute. In the small cell one grain can slide about 1 Å towards a solute. Such sites are kept, and their number is rough. A solute with no preference comes out near −0.05 eV, since the sites that are counted can make several monolayers. The boundaries in Ti, hcp Co and Au include twins or other boundaries of low energy, since some that are more general rebuild in the potential. r²SCAN in the DFT code gives hcp Co a fault of −75 mJ/m², against a measured 27 (Korner 1983), and magnetises Pd, which is held nonmagnetic here. The causes are unchecked. A solute with spin starts from one state in each cell, and no lower one is sought. In test cells of non-magnetic metals, of which only Cu's had a grain boundary, other starts lowered none by more than 0.13 eV, except Co in Au (0.7 eV). At the twist boundaries of Ti and hcp Co, the k-mesh lacks some of the cell's symmetry along its long axis, which the DFT code may warn of. The effect wasn't measured.", "values": [{"property": "volume that one dissolved atom adds", "value": -2.586, "unit": "Å³"}, {"property": "free energy of segregation to the boundaries", "value": -0.063, "unit": "eV"}, {"property": "segregation energy at the deepest site that was calculated", "value": -0.024, "unit": "eV"}], "free_energy_of_segregation_eV_by_kelvin": {"400": -0.05, "500": -0.063, "600": -0.078, "700": -0.094, "800": -0.11, "900": -0.126}, "report": "Ta is bcc here, with a = 3.305 Å and a bulk modulus of 202 GPa.\nIn the grain, W (in place of one Ta, 14 neighbours at 2.81–3.33 Å and the next at 4.67) changes the volume by -2.59 Å³, or -14% of one Ta atom's. The learned potential PET-OMat relaxed that cell, and r²SCAN's forces on it were too small to ask for a further step.\nThe energy to move one W from the grain to each site, without vibrations, so that a negative one attracts it. The learned potential PET-OMat picked and first relaxed these sites, and r²SCAN in the DFT code relaxed them further wherever its forces asked for that. A site's number names a place in that clean boundary, and is the same for every solute in this metal. Its count can take in other sites that are nearly alike.\n  Σ11(332) tilt, clean 1.24 J/m² at 0 K:\n    -0.02 eV, counted as 15.6 sites/nm² (in place of one Ta, 0.0 Å from site 5, 14 neighbours at 2.63–3.57 Å and the next at 4.52)\n    -0.00 eV, counted as 7.8 sites/nm² (in place of one Ta, 0.0 Å from site 7, 14 neighbours at 2.71–3.40 Å and the next at 4.44)\n    +0.08 eV, counted as 15.6 sites/nm² (in place of one Ta, with the grains slid, 14 neighbours at 2.80–3.36 Å and the next at 4.60)\n  Σ5(310) tilt, clean 1.55 J/m² at 0 K:\n    -0.00 eV, counted as 11.6 sites/nm² (in place of one Ta, 0.0 Å from site 4, with like sites only 2.81 Å apart, 14 neighbours at 2.73–3.46 Å and the next at 4.54)\n    +0.06 eV, counted as 11.6 sites/nm² (in place of one Ta, 0.1 Å from site 2, 13 neighbours at 2.62–3.41 Å and the next at 4.52)\n    +0.08 eV, counted as 11.6 sites/nm² (in place of one Ta, 0.1 Å from site 3, 14 neighbours at 2.75–3.69 Å and the next at 4.53)\n  Σ5(210) tilt, clean 1.50 J/m² at 0 K:\n    -0.02 eV, counted as 8.2 sites/nm² (in place of one Ta, 0.0 Å from site 4, 8 neighbours at 2.65–2.87 Å and the next at 3.22)\n    +0.08 eV, counted as 8.2 sites/nm² (in place of one Ta, 0.0 Å from site 7, with like sites only 2.83 Å apart, 8 neighbours at 2.71–2.85 Å and the next at 3.26)\n    +0.14 eV, counted as 4.1 sites/nm² (in place of one Ta, 0.0 Å from site 9, with like sites only 2.87 Å apart, 14 neighbours at 2.74–3.40 Å and the next at 4.40)\nTo the three boundaries together, at 500 K and a quarter of a monolayer, the free energy of segregation is -0.06 eV. It would be -0.03 without the vibrations and thermal expansion, which are the learned potential's, on the structures that it relaxed.", "cells": [{"cell": "clean grain", "k_mesh": [4, 4, 4], "energy_eV": -1272872.4726593425, "stress_GPa": [[-0.051, 0.0, -0.0], [0.0, -0.051, 0.0], [-0.0, 0.0, -0.051]], "total_site_moment_bohr_magnetons": 0.0, "start_made_by": "the ideal lattice", "start_angstrom": {"symbols": ["Ta", "Ta", "Ta", "Ta", "Ta", "Ta", "Ta", "Ta", "Ta", "Ta", "Ta", "Ta", "Ta", "Ta", "Ta", "Ta", "Ta", "Ta", "Ta", "Ta", "Ta", "Ta", "Ta", "Ta", "Ta", "Ta", "Ta", "Ta", "Ta", "Ta", "Ta", "Ta", "Ta", "Ta", "Ta", "Ta", "Ta", "Ta", "Ta", "Ta", "Ta", "Ta", "Ta", "Ta", "Ta", "Ta", "Ta", "Ta", "Ta", "Ta", "Ta", "Ta", "Ta", "Ta", "Ta", "Ta", "Ta", "Ta", "Ta", "Ta", "Ta", "Ta", "Ta", "Ta", "Ta", "Ta", "Ta", "Ta", "Ta", "Ta", "Ta", "Ta", "Ta", "Ta", "Ta", "Ta", "Ta", "Ta", "Ta", "Ta", "Ta", "Ta", "Ta", "Ta", "Ta", "Ta", "Ta", "Ta", "Ta", "Ta", "Ta", "Ta", "Ta", "Ta", "Ta", "Ta", "Ta", "Ta", "Ta", "Ta", "Ta", "Ta", "Ta", "Ta", "Ta", "Ta", "Ta", "Ta", "Ta", "Ta", "Ta", "Ta", "Ta", "Ta", "Ta", "Ta", "Ta", "Ta", "Ta", "Ta", "Ta", "Ta", "Ta", "Ta", "Ta", "Ta", "Ta", "Ta"], "cell": [[13.2208, 0.0, 0.0], [0.0, 13.2208, 0.0], [0.0, 0.0, 13.2208]], "positions": [[0.0, 0.0, 0.0], [1.6526, 1.6526, 1.6526], [0.0, 0.0, 3.3052], [1.6526, 1.6526, 4.9578], [0.0, 0.0, 6.6104], [1.6526, 1.6526, 8.263], [0.0, 0.0, 9.9156], [1.6526, 1.6526, 11.5682], [0.0, 3.3052, 0.0], [1.6526, 4.9578, 1.6526], [0.0, 3.3052, 3.3052], [1.6526, 4.9578, 4.9578], [0.0, 3.3052, 6.6104], [1.6526, 4.9578, 8.263], [0.0, 3.3052, 9.9156], [1.6526, 4.9578, 11.5682], [0.0, 6.6104, 0.0], [1.6526, 8.263, 1.6526], [0.0, 6.6104, 3.3052], [1.6526, 8.263, 4.9578], [0.0, 6.6104, 6.6104], [1.6526, 8.263, 8.263], [0.0, 6.6104, 9.9156], [1.6526, 8.263, 11.5682], [0.0, 9.9156, 0.0], [1.6526, 11.5682, 1.6526], [0.0, 9.9156, 3.3052], [1.6526, 11.5682, 4.9578], [0.0, 9.9156, 6.6104], [1.6526, 11.5682, 8.263], [0.0, 9.9156, 9.9156], [1.6526, 11.5682, 11.5682], [3.3052, 0.0, 0.0], [4.9578, 1.6526, 1.6526], [3.3052, 0.0, 3.3052], [4.9578, 1.6526, 4.9578], [3.3052, 0.0, 6.6104], [4.9578, 1.6526, 8.263], [3.3052, 0.0, 9.9156], [4.9578, 1.6526, 11.5682], [3.3052, 3.3052, 0.0], [4.9578, 4.9578, 1.6526], [3.3052, 3.3052, 3.3052], [4.9578, 4.9578, 4.9578], [3.3052, 3.3052, 6.6104], [4.9578, 4.9578, 8.263], [3.3052, 3.3052, 9.9156], [4.9578, 4.9578, 11.5682], [3.3052, 6.6104, 0.0], [4.9578, 8.263, 1.6526], [3.3052, 6.6104, 3.3052], [4.9578, 8.263, 4.9578], [3.3052, 6.6104, 6.6104], [4.9578, 8.263, 8.263], [3.3052, 6.6104, 9.9156], [4.9578, 8.263, 11.5682], [3.3052, 9.9156, 0.0], [4.9578, 11.5682, 1.6526], [3.3052, 9.9156, 3.3052], [4.9578, 11.5682, 4.9578], [3.3052, 9.9156, 6.6104], [4.9578, 11.5682, 8.263], [3.3052, 9.9156, 9.9156], [4.9578, 11.5682, 11.5682], [6.6104, 0.0, 0.0], [8.263, 1.6526, 1.6526], [6.6104, 0.0, 3.3052], [8.263, 1.6526, 4.9578], [6.6104, 0.0, 6.6104], [8.263, 1.6526, 8.263], [6.6104, 0.0, 9.9156], [8.263, 1.6526, 11.5682], [6.6104, 3.3052, 0.0], [8.263, 4.9578, 1.6526], [6.6104, 3.3052, 3.3052], [8.263, 4.9578, 4.9578], [6.6104, 3.3052, 6.6104], [8.263, 4.9578, 8.263], [6.6104, 3.3052, 9.9156], [8.263, 4.9578, 11.5682], [6.6104, 6.6104, 0.0], [8.263, 8.263, 1.6526], [6.6104, 6.6104, 3.3052], [8.263, 8.263, 4.9578], [6.6104, 6.6104, 6.6104], [8.263, 8.263, 8.263], [6.6104, 6.6104, 9.9156], [8.263, 8.263, 11.5682], [6.6104, 9.9156, 0.0], [8.263, 11.5682, 1.6526], [6.6104, 9.9156, 3.3052], [8.263, 11.5682, 4.9578], [6.6104, 9.9156, 6.6104], [8.263, 11.5682, 8.263], [6.6104, 9.9156, 9.9156], [8.263, 11.5682, 11.5682], [9.9156, 0.0, 0.0], [11.5682, 1.6526, 1.6526], [9.9156, 0.0, 3.3052], [11.5682, 1.6526, 4.9578], [9.9156, 0.0, 6.6104], [11.5682, 1.6526, 8.263], [9.9156, 0.0, 9.9156], [11.5682, 1.6526, 11.5682], [9.9156, 3.3052, 0.0], [11.5682, 4.9578, 1.6526], [9.9156, 3.3052, 3.3052], [11.5682, 4.9578, 4.9578], [9.9156, 3.3052, 6.6104], [11.5682, 4.9578, 8.263], [9.9156, 3.3052, 9.9156], [11.5682, 4.9578, 11.5682], [9.9156, 6.6104, 0.0], [11.5682, 8.263, 1.6526], [9.9156, 6.6104, 3.3052], [11.5682, 8.263, 4.9578], [9.9156, 6.6104, 6.6104], [11.5682, 8.263, 8.263], [9.9156, 6.6104, 9.9156], [11.5682, 8.263, 11.5682], [9.9156, 9.9156, 0.0], [11.5682, 11.5682, 1.6526], [9.9156, 9.9156, 3.3052], [11.5682, 11.5682, 4.9578], [9.9156, 9.9156, 6.6104], [11.5682, 11.5682, 8.263], [9.9156, 9.9156, 9.9156], [11.5682, 11.5682, 11.5682]]}, "relaxed_by_dft_angstrom": {"symbols": ["Ta", "Ta", "Ta", "Ta", "Ta", "Ta", "Ta", "Ta", "Ta", "Ta", "Ta", "Ta", "Ta", "Ta", "Ta", "Ta", "Ta", "Ta", "Ta", "Ta", "Ta", "Ta", "Ta", "Ta", "Ta", "Ta", "Ta", "Ta", "Ta", "Ta", "Ta", "Ta", "Ta", "Ta", "Ta", "Ta", "Ta", "Ta", "Ta", "Ta", "Ta", "Ta", "Ta", "Ta", "Ta", "Ta", "Ta", "Ta", "Ta", "Ta", "Ta", "Ta", "Ta", "Ta", "Ta", "Ta", "Ta", "Ta", "Ta", "Ta", "Ta", "Ta", "Ta", "Ta", "Ta", "Ta", "Ta", "Ta", "Ta", "Ta", "Ta", "Ta", "Ta", "Ta", "Ta", "Ta", "Ta", "Ta", "Ta", "Ta", "Ta", "Ta", "Ta", "Ta", "Ta", "Ta", "Ta", "Ta", "Ta", "Ta", "Ta", "Ta", "Ta", "Ta", "Ta", "Ta", "Ta", "Ta", "Ta", "Ta", "Ta", "Ta", "Ta", "Ta", "Ta", "Ta", "Ta", "Ta", "Ta", "Ta", "Ta", "Ta", "Ta", "Ta", "Ta", "Ta", "Ta", "Ta", "Ta", "Ta", "Ta", "Ta", "Ta", "Ta", "Ta", "Ta", "Ta", "Ta"], "cell": [[13.2208, 0.0, 0.0], [0.0, 13.2208, 0.0], [0.0, 0.0, 13.2208]], "positions": [[-0.0, -0.0, -0.0], [1.6526, 1.6526, 1.6526], [-0.0, -0.0, 3.3052], [1.6526, 1.6526, 4.9578], [-0.0, -0.0, 6.6104], [1.6526, 1.6526, 8.263], [-0.0, -0.0, 9.9156], [1.6526, 1.6526, 11.5682], [-0.0, 3.3052, -0.0], [1.6526, 4.9578, 1.6526], [-0.0, 3.3052, 3.3052], [1.6526, 4.9578, 4.9578], [-0.0, 3.3052, 6.6104], [1.6526, 4.9578, 8.263], [-0.0, 3.3052, 9.9156], [1.6526, 4.9578, 11.5682], [-0.0, 6.6104, -0.0], [1.6526, 8.263, 1.6526], [-0.0, 6.6104, 3.3052], [1.6526, 8.263, 4.9578], [-0.0, 6.6104, 6.6104], [1.6526, 8.263, 8.263], [-0.0, 6.6104, 9.9156], [1.6526, 8.263, 11.5682], [-0.0, 9.9156, -0.0], [1.6526, 11.5682, 1.6526], [-0.0, 9.9156, 3.3052], [1.6526, 11.5682, 4.9578], [-0.0, 9.9156, 6.6104], [1.6526, 11.5682, 8.263], [-0.0, 9.9156, 9.9156], [1.6526, 11.5682, 11.5682], [3.3052, -0.0, -0.0], [4.9578, 1.6526, 1.6526], [3.3052, -0.0, 3.3052], [4.9578, 1.6526, 4.9578], [3.3052, -0.0, 6.6104], [4.9578, 1.6526, 8.263], [3.3052, -0.0, 9.9156], [4.9578, 1.6526, 11.5682], [3.3052, 3.3052, -0.0], [4.9578, 4.9578, 1.6526], [3.3052, 3.3052, 3.3052], [4.9578, 4.9578, 4.9578], [3.3052, 3.3052, 6.6104], [4.9578, 4.9578, 8.263], [3.3052, 3.3052, 9.9156], [4.9578, 4.9578, 11.5682], [3.3052, 6.6104, -0.0], [4.9578, 8.263, 1.6526], [3.3052, 6.6104, 3.3052], [4.9578, 8.263, 4.9578], [3.3052, 6.6104, 6.6104], [4.9578, 8.263, 8.263], [3.3052, 6.6104, 9.9156], [4.9578, 8.263, 11.5682], [3.3052, 9.9156, -0.0], [4.9578, 11.5682, 1.6526], [3.3052, 9.9156, 3.3052], [4.9578, 11.5682, 4.9578], [3.3052, 9.9156, 6.6104], [4.9578, 11.5682, 8.263], [3.3052, 9.9156, 9.9156], [4.9578, 11.5682, 11.5682], [6.6104, -0.0, -0.0], [8.263, 1.6526, 1.6526], [6.6104, -0.0, 3.3052], [8.263, 1.6526, 4.9578], [6.6104, -0.0, 6.6104], [8.263, 1.6526, 8.263], [6.6104, -0.0, 9.9156], [8.263, 1.6526, 11.5682], [6.6104, 3.3052, -0.0], [8.263, 4.9578, 1.6526], [6.6104, 3.3052, 3.3052], [8.263, 4.9578, 4.9578], [6.6104, 3.3052, 6.6104], [8.263, 4.9578, 8.263], [6.6104, 3.3052, 9.9156], [8.263, 4.9578, 11.5682], [6.6104, 6.6104, -0.0], [8.263, 8.263, 1.6526], [6.6104, 6.6104, 3.3052], [8.263, 8.263, 4.9578], [6.6104, 6.6104, 6.6104], [8.263, 8.263, 8.263], [6.6104, 6.6104, 9.9156], [8.263, 8.263, 11.5682], [6.6104, 9.9156, -0.0], [8.263, 11.5682, 1.6526], [6.6104, 9.9156, 3.3052], [8.263, 11.5682, 4.9578], [6.6104, 9.9156, 6.6104], [8.263, 11.5682, 8.263], [6.6104, 9.9156, 9.9156], [8.263, 11.5682, 11.5682], [9.9156, -0.0, -0.0], [11.5682, 1.6526, 1.6526], [9.9156, -0.0, 3.3052], [11.5682, 1.6526, 4.9578], [9.9156, -0.0, 6.6104], [11.5682, 1.6526, 8.263], [9.9156, -0.0, 9.9156], [11.5682, 1.6526, 11.5682], [9.9156, 3.3052, -0.0], [11.5682, 4.9578, 1.6526], [9.9156, 3.3052, 3.3052], [11.5682, 4.9578, 4.9578], [9.9156, 3.3052, 6.6104], [11.5682, 4.9578, 8.263], [9.9156, 3.3052, 9.9156], [11.5682, 4.9578, 11.5682], [9.9156, 6.6104, -0.0], [11.5682, 8.263, 1.6526], [9.9156, 6.6104, 3.3052], [11.5682, 8.263, 4.9578], [9.9156, 6.6104, 6.6104], [11.5682, 8.263, 8.263], [9.9156, 6.6104, 9.9156], [11.5682, 8.263, 11.5682], [9.9156, 9.9156, -0.0], [11.5682, 11.5682, 1.6526], [9.9156, 9.9156, 3.3052], [11.5682, 11.5682, 4.9578], [9.9156, 9.9156, 6.6104], [11.5682, 11.5682, 8.263], [9.9156, 9.9156, 9.9156], [11.5682, 11.5682, 11.5682]]}}, {"cell": "grain with one W", "site": "in place of one Ta, 14 neighbours at 2.81–3.33 Å and the next at 4.67", "energy_from_the_grain_eV": 0.0, "k_mesh": [4, 4, 4], "energy_eV": -1273325.6593532662, "stress_GPa": [[0.1754, 0.0, -0.0], [0.0, 0.1754, -0.0], [-0.0, -0.0, 0.1754]], "total_site_moment_bohr_magnetons": 0.0, "start_made_by": "relaxation in the learned potential PET-OMat", "start_angstrom": {"symbols": ["W", "Ta", "Ta", "Ta", "Ta", "Ta", "Ta", "Ta", "Ta", "Ta", "Ta", "Ta", "Ta", "Ta", "Ta", "Ta", "Ta", "Ta", "Ta", "Ta", "Ta", "Ta", "Ta", "Ta", "Ta", "Ta", "Ta", "Ta", "Ta", "Ta", "Ta", "Ta", "Ta", "Ta", "Ta", "Ta", "Ta", "Ta", "Ta", "Ta", "Ta", "Ta", "Ta", "Ta", "Ta", "Ta", "Ta", "Ta", "Ta", "Ta", "Ta", "Ta", "Ta", "Ta", "Ta", "Ta", "Ta", "Ta", "Ta", "Ta", "Ta", "Ta", "Ta", "Ta", "Ta", "Ta", "Ta", "Ta", "Ta", "Ta", "Ta", "Ta", "Ta", "Ta", "Ta", "Ta", "Ta", "Ta", "Ta", "Ta", "Ta", "Ta", "Ta", "Ta", "Ta", "Ta", "Ta", "Ta", "Ta", "Ta", "Ta", "Ta", "Ta", "Ta", "Ta", "Ta", "Ta", "Ta", "Ta", "Ta", "Ta", "Ta", "Ta", "Ta", "Ta", "Ta", "Ta", "Ta", "Ta", "Ta", "Ta", "Ta", "Ta", "Ta", "Ta", "Ta", "Ta", "Ta", "Ta", "Ta", "Ta", "Ta", "Ta", "Ta", "Ta", "Ta", "Ta", "Ta"], "cell": [[13.2208, 0.0, 0.0], [0.0, 13.2208, 0.0], [0.0, 0.0, 13.2208]], "positions": [[0.000457, 0.001355, 0.004553], [1.625283, 1.626181, 1.629379], [0.000457, 0.001355, 3.332994], [1.655578, 1.656476, 4.958184], [0.000457, 0.001355, 6.614953], [1.655578, 1.656476, 8.271722], [0.000457, 0.001355, 9.896912], [1.625283, 1.626181, 11.600527], [0.000457, 3.329797, 0.004553], [1.655578, 4.954986, 1.659673], [0.000457, 3.301554, 3.304751], [1.652759, 4.958852, 4.962049], [0.000457, 3.303676, 6.614953], [1.652759, 4.958852, 8.267857], [0.000457, 3.301554, 9.925155], [1.655578, 4.954986, 11.570232], [0.000457, 6.611755, 0.004553], [1.655578, 8.268525, 1.659673], [0.000457, 6.611755, 3.306873], [1.652759, 8.264659, 4.962049], [0.000457, 6.611755, 6.614953], [1.652759, 8.264659, 8.267857], [0.000457, 6.611755, 9.923032], [1.655578, 8.268525, 11.570232], [0.000457, 9.893714, 0.004553], [1.625283, 11.59733, 1.629379], [0.000457, 9.921957, 3.304751], [1.655578, 11.567035, 4.958184], [0.000457, 9.919835, 6.614953], [1.655578, 11.567035, 8.271722], [0.000457, 9.921957, 9.925155], [1.625283, 11.59733, 11.600527], [3.328898, 0.001355, 0.004553], [4.954088, 1.656476, 1.659673], [3.300655, 0.001355, 3.304751], [4.957954, 1.653657, 4.962049], [3.302778, 0.001355, 6.614953], [4.957954, 1.653657, 8.267857], [3.300655, 0.001355, 9.925155], [4.954088, 1.656476, 11.570232], [3.300655, 3.301554, 0.004553], [4.957954, 4.958852, 1.656855], [3.301225, 3.302124, 3.305321], [4.958016, 4.958915, 4.962112], [3.304995, 3.305893, 6.614953], [4.958016, 4.958915, 8.267794], [3.301225, 3.302124, 9.924585], [4.957954, 4.958852, 11.573051], [3.302778, 6.611755, 0.004553], [4.957954, 8.264659, 1.656855], [3.304995, 6.611755, 3.30909], [4.958016, 8.264596, 4.962112], [3.307324, 6.611755, 6.614953], [4.958016, 8.264596, 8.267794], [3.304995, 6.611755, 9.920815], [4.957954, 8.264659, 11.573051], [3.300655, 9.921957, 0.004553], [4.954088, 11.567035, 1.659673], [3.301225, 9.921387, 3.305321], [4.957954, 11.569853, 4.962049], [3.304995, 9.917618, 6.614953], [4.957954, 11.569853, 8.267857], [3.301225, 9.921387, 9.924585], [4.954088, 11.567035, 11.570232], [6.610857, 0.001355, 0.004553], [8.267626, 1.656476, 1.659673], [6.610857, 0.001355, 3.306873], [8.263761, 1.653657, 4.962049], [6.610857, 0.001355, 6.614953], [8.263761, 1.653657, 8.267857], [6.610857, 0.001355, 9.923032], [8.267626, 1.656476, 11.570232], [6.610857, 3.303676, 0.004553], [8.263761, 4.958852, 1.656855], [6.610857, 3.305893, 3.30909], [8.263698, 4.958915, 4.962112], [6.610857, 3.308222, 6.614953], [8.263698, 4.958915, 8.267794], [6.610857, 3.305893, 9.920815], [8.263761, 4.958852, 11.573051], [6.610857, 6.611755, 0.004553], [8.263761, 8.264659, 1.656855], [6.610857, 6.611755, 3.311419], [8.263698, 8.264596, 4.962112], [6.610857, 6.611755, 6.614953], [8.263698, 8.264596, 8.267794], [6.610857, 6.611755, 9.918486], [8.263761, 8.264659, 11.573051], [6.610857, 9.919835, 0.004553], [8.267626, 11.567035, 1.659673], [6.610857, 9.917618, 3.30909], [8.263761, 11.569853, 4.962049], [6.610857, 9.915289, 6.614953], [8.263761, 11.569853, 8.267857], [6.610857, 9.917618, 9.920815], [8.267626, 11.567035, 11.570232], [9.892816, 0.001355, 0.004553], [11.596431, 1.626181, 1.629379], [9.921059, 0.001355, 3.304751], [11.566137, 1.656476, 4.958184], [9.918937, 0.001355, 6.614953], [11.566137, 1.656476, 8.271722], [9.921059, 0.001355, 9.925155], [11.596431, 1.626181, 11.600527], [9.921059, 3.301554, 0.004553], [11.566137, 4.954986, 1.659673], [9.920489, 3.302124, 3.305321], [11.568955, 4.958852, 4.962049], [9.91672, 3.305893, 6.614953], [11.568955, 4.958852, 8.267857], [9.920489, 3.302124, 9.924585], [11.566137, 4.954986, 11.570232], [9.918937, 6.611755, 0.004553], [11.566137, 8.268525, 1.659673], [9.91672, 6.611755, 3.30909], [11.568955, 8.264659, 4.962049], [9.914391, 6.611755, 6.614953], [11.568955, 8.264659, 8.267857], [9.91672, 6.611755, 9.920815], [11.566137, 8.268525, 11.570232], [9.921059, 9.921957, 0.004553], [11.596431, 11.59733, 1.629379], [9.920489, 9.921387, 3.305321], [11.566137, 11.567035, 4.958184], [9.91672, 9.917618, 6.614953], [11.566137, 11.567035, 8.271722], [9.920489, 9.921387, 9.924585], [11.596431, 11.59733, 11.600527]]}, "relaxed_by_dft_angstrom": {"symbols": ["W", "Ta", "Ta", "Ta", "Ta", "Ta", "Ta", "Ta", "Ta", "Ta", "Ta", "Ta", "Ta", "Ta", "Ta", "Ta", "Ta", "Ta", "Ta", "Ta", "Ta", "Ta", "Ta", "Ta", "Ta", "Ta", "Ta", "Ta", "Ta", "Ta", "Ta", "Ta", "Ta", "Ta", "Ta", "Ta", "Ta", "Ta", "Ta", "Ta", "Ta", "Ta", "Ta", "Ta", "Ta", "Ta", "Ta", "Ta", "Ta", "Ta", "Ta", "Ta", "Ta", "Ta", "Ta", "Ta", "Ta", "Ta", "Ta", "Ta", "Ta", "Ta", "Ta", "Ta", "Ta", "Ta", "Ta", "Ta", "Ta", "Ta", "Ta", "Ta", "Ta", "Ta", "Ta", "Ta", "Ta", "Ta", "Ta", "Ta", "Ta", "Ta", "Ta", "Ta", "Ta", "Ta", "Ta", "Ta", "Ta", "Ta", "Ta", "Ta", "Ta", "Ta", "Ta", "Ta", "Ta", "Ta", "Ta", "Ta", "Ta", "Ta", "Ta", "Ta", "Ta", "Ta", "Ta", "Ta", "Ta", "Ta", "Ta", "Ta", "Ta", "Ta", "Ta", "Ta", "Ta", "Ta", "Ta", "Ta", "Ta", "Ta", "Ta", "Ta", "Ta", "Ta", "Ta", "Ta"], "cell": [[13.2208, 0.0, 0.0], [0.0, 13.2208, 0.0], [0.0, 0.0, 13.2208]], "positions": [[0.000457, 0.001355, 0.004553], [1.625283, 1.626181, 1.629379], [0.000457, 0.001355, 3.332994], [1.655578, 1.656476, 4.958184], [0.000457, 0.001355, 6.614953], [1.655578, 1.656476, 8.271722], [0.000457, 0.001355, 9.896912], [1.625283, 1.626181, 11.600527], [0.000457, 3.329797, 0.004553], [1.655578, 4.954986, 1.659673], [0.000457, 3.301554, 3.304751], [1.652759, 4.958852, 4.962049], [0.000457, 3.303676, 6.614953], [1.652759, 4.958852, 8.267857], [0.000457, 3.301554, 9.925155], [1.655578, 4.954986, 11.570232], [0.000457, 6.611755, 0.004553], [1.655578, 8.268525, 1.659673], [0.000457, 6.611755, 3.306873], [1.652759, 8.264659, 4.962049], [0.000457, 6.611755, 6.614953], [1.652759, 8.264659, 8.267857], [0.000457, 6.611755, 9.923032], [1.655578, 8.268525, 11.570232], [0.000457, 9.893714, 0.004553], [1.625283, 11.59733, 1.629379], [0.000457, 9.921957, 3.304751], [1.655578, 11.567035, 4.958184], [0.000457, 9.919835, 6.614953], [1.655578, 11.567035, 8.271722], [0.000457, 9.921957, 9.925155], [1.625283, 11.59733, 11.600527], [3.328898, 0.001355, 0.004553], [4.954088, 1.656476, 1.659673], [3.300655, 0.001355, 3.304751], [4.957954, 1.653657, 4.962049], [3.302778, 0.001355, 6.614953], [4.957954, 1.653657, 8.267857], [3.300655, 0.001355, 9.925155], [4.954088, 1.656476, 11.570232], [3.300655, 3.301554, 0.004553], [4.957954, 4.958852, 1.656855], [3.301225, 3.302124, 3.305321], [4.958016, 4.958915, 4.962112], [3.304995, 3.305893, 6.614953], [4.958016, 4.958915, 8.267794], [3.301225, 3.302124, 9.924585], [4.957954, 4.958852, 11.573051], [3.302778, 6.611755, 0.004553], [4.957954, 8.264659, 1.656855], [3.304995, 6.611755, 3.30909], [4.958016, 8.264596, 4.962112], [3.307324, 6.611755, 6.614953], [4.958016, 8.264596, 8.267794], [3.304995, 6.611755, 9.920815], [4.957954, 8.264659, 11.573051], [3.300655, 9.921957, 0.004553], [4.954088, 11.567035, 1.659673], [3.301225, 9.921387, 3.305321], [4.957954, 11.569853, 4.962049], [3.304995, 9.917618, 6.614953], [4.957954, 11.569853, 8.267857], [3.301225, 9.921387, 9.924585], [4.954088, 11.567035, 11.570232], [6.610857, 0.001355, 0.004553], [8.267626, 1.656476, 1.659673], [6.610857, 0.001355, 3.306873], [8.263761, 1.653657, 4.962049], [6.610857, 0.001355, 6.614953], [8.263761, 1.653657, 8.267857], [6.610857, 0.001355, 9.923032], [8.267626, 1.656476, 11.570232], [6.610857, 3.303676, 0.004553], [8.263761, 4.958852, 1.656855], [6.610857, 3.305893, 3.30909], [8.263698, 4.958915, 4.962112], [6.610857, 3.308222, 6.614953], [8.263698, 4.958915, 8.267794], [6.610857, 3.305893, 9.920815], [8.263761, 4.958852, 11.573051], [6.610857, 6.611755, 0.004553], [8.263761, 8.264659, 1.656855], [6.610857, 6.611755, 3.311419], [8.263698, 8.264596, 4.962112], [6.610857, 6.611755, 6.614953], [8.263698, 8.264596, 8.267794], [6.610857, 6.611755, 9.918486], [8.263761, 8.264659, 11.573051], [6.610857, 9.919835, 0.004553], [8.267626, 11.567035, 1.659673], [6.610857, 9.917618, 3.30909], [8.263761, 11.569853, 4.962049], [6.610857, 9.915289, 6.614953], [8.263761, 11.569853, 8.267857], [6.610857, 9.917618, 9.920815], [8.267626, 11.567035, 11.570232], [9.892816, 0.001355, 0.004553], [11.596431, 1.626181, 1.629379], [9.921059, 0.001355, 3.304751], [11.566137, 1.656476, 4.958184], [9.918937, 0.001355, 6.614953], [11.566137, 1.656476, 8.271722], [9.921059, 0.001355, 9.925155], [11.596431, 1.626181, 11.600527], [9.921059, 3.301554, 0.004553], [11.566137, 4.954986, 1.659673], [9.920489, 3.302124, 3.305321], [11.568955, 4.958852, 4.962049], [9.91672, 3.305893, 6.614953], [11.568955, 4.958852, 8.267857], [9.920489, 3.302124, 9.924585], [11.566137, 4.954986, 11.570232], [9.918937, 6.611755, 0.004553], [11.566137, 8.268525, 1.659673], [9.91672, 6.611755, 3.30909], [11.568955, 8.264659, 4.962049], [9.914391, 6.611755, 6.614953], [11.568955, 8.264659, 8.267857], [9.91672, 6.611755, 9.920815], [11.566137, 8.268525, 11.570232], [9.921059, 9.921957, 0.004553], [11.596431, 11.59733, 1.629379], [9.920489, 9.921387, 3.305321], [11.566137, 11.567035, 4.958184], [9.91672, 9.917618, 6.614953], [11.566137, 11.567035, 8.271722], [9.920489, 9.921387, 9.924585], [11.596431, 11.59733, 11.600527]]}}, {"cell": "clean Σ11(332) tilt boundary", "k_mesh": [4, 6, 1], "energy_eV": -795537.3763485311, "stress_GPa": [[-1.1712, 0.0, -0.0], [0.0, -0.2354, -0.0], [-0.0, -0.0, 0.5971]], "total_site_moment_bohr_magnetons": 0.0, "start_made_by": "relaxation in the learned potential PET-OMat", "start_angstrom": {"symbols": ["Ta", "Ta", "Ta", "Ta", "Ta", "Ta", "Ta", "Ta", "Ta", "Ta", "Ta", "Ta", "Ta", "Ta", "Ta", "Ta", "Ta", "Ta", "Ta", "Ta", "Ta", "Ta", "Ta", "Ta", "Ta", "Ta", "Ta", "Ta", "Ta", "Ta", "Ta", "Ta", "Ta", "Ta", "Ta", "Ta", "Ta", "Ta", "Ta", "Ta", "Ta", "Ta", "Ta", "Ta", "Ta", "Ta", "Ta", "Ta", "Ta", "Ta", "Ta", "Ta", "Ta", "Ta", "Ta", "Ta", "Ta", "Ta", "Ta", "Ta", "Ta", "Ta", "Ta", "Ta", "Ta", "Ta", "Ta", "Ta", "Ta", "Ta", "Ta", "Ta", "Ta", "Ta", "Ta", "Ta", "Ta", "Ta", "Ta", "Ta"], "cell": [[9.348517, -0.0, 0.0], [0.0, 5.481054, 0.0], [0.0, 0.0, 28.438871]], "positions": [[5.85317, 3.288017, 21.998238], [8.190299, 1.697845, 22.157247], [5.85317, 0.303761, 23.309575], [8.190299, 4.204985, 23.75922], [5.85317, 2.772866, 24.645534], [8.190299, 1.244891, 25.220324], [5.85317, 5.255271, 26.006333], [8.190299, 3.755041, 26.669525], [5.85317, 2.259734, 27.398179], [8.190299, 0.774273, 28.089296], [1.178911, 4.753083, 0.368578], [3.51604, 3.267622, 1.059695], [1.178911, 1.772315, 1.788349], [3.51604, 0.272085, 2.45154], [1.178911, 4.282465, 3.23755], [3.51604, 2.75449, 3.81234], [1.178911, 1.322371, 4.698653], [3.51604, 5.223596, 5.148298], [1.178911, 3.829511, 6.300626], [3.51604, 2.239339, 6.459635], [5.85317, 0.54749, 20.679071], [3.51604, 4.438372, 20.520062], [5.85317, 3.044288, 19.367734], [3.51604, 1.464458, 18.918089], [5.85317, 0.032339, 18.031776], [3.51604, 3.985418, 17.456985], [5.85317, 2.514744, 16.670976], [3.51604, 1.014514, 16.007784], [5.85317, 5.000261, 15.27913], [3.51604, 3.5148, 14.588013], [5.85317, 2.012556, 13.86986], [3.51604, 0.527095, 13.178743], [5.85317, 4.512842, 12.450089], [3.51604, 3.012612, 11.786898], [5.85317, 1.541938, 11.000888], [3.51604, 5.495017, 10.426098], [5.85317, 4.062898, 9.539785], [3.51604, 2.483068, 9.09014], [5.85317, 1.088984, 7.937812], [3.51604, 4.979866, 7.778803], [1.178911, 3.288017, 21.998238], [3.51604, 1.697845, 22.157247], [1.178911, 0.303761, 23.309575], [3.51604, 4.204985, 23.75922], [1.178911, 2.772866, 24.645534], [3.51604, 1.244891, 25.220324], [1.178911, 5.255271, 26.006333], [3.51604, 3.755041, 26.669525], [1.178911, 2.259734, 27.398179], [3.51604, 0.774273, 28.089296], [5.85317, 4.753083, 0.368578], [8.190299, 3.267622, 1.059695], [5.85317, 1.772315, 1.788349], [8.190299, 0.272085, 2.45154], [5.85317, 4.282465, 3.23755], [8.190299, 2.75449, 3.81234], [5.85317, 1.322371, 4.698653], [8.190299, 5.223596, 5.148298], [5.85317, 3.829511, 6.300626], [8.190299, 2.239339, 6.459635], [1.178911, 0.54749, 20.679071], [8.190299, 4.438372, 20.520062], [1.178911, 3.044288, 19.367734], [8.190299, 1.464458, 18.918089], [1.178911, 0.032339, 18.031776], [8.190299, 3.985418, 17.456985], [1.178911, 2.514744, 16.670976], [8.190299, 1.014514, 16.007784], [1.178911, 5.000261, 15.27913], [8.190299, 3.5148, 14.588013], [1.178911, 2.012556, 13.86986], [8.190299, 0.527095, 13.178743], [1.178911, 4.512842, 12.450089], [8.190299, 3.012612, 11.786898], [1.178911, 1.541938, 11.000888], [8.190299, 5.495017, 10.426098], [1.178911, 4.062898, 9.539785], [8.190299, 2.483068, 9.09014], [1.178911, 1.088984, 7.937812], [8.190299, 4.979866, 7.778803]]}, "relaxed_by_dft_angstrom": {"symbols": ["Ta", "Ta", "Ta", "Ta", "Ta", "Ta", "Ta", "Ta", "Ta", "Ta", "Ta", "Ta", "Ta", "Ta", "Ta", "Ta", "Ta", "Ta", "Ta", "Ta", "Ta", "Ta", "Ta", "Ta", "Ta", "Ta", "Ta", "Ta", "Ta", "Ta", "Ta", "Ta", "Ta", "Ta", "Ta", "Ta", "Ta", "Ta", "Ta", "Ta", "Ta", "Ta", "Ta", "Ta", "Ta", "Ta", "Ta", "Ta", "Ta", "Ta", "Ta", "Ta", "Ta", "Ta", "Ta", "Ta", "Ta", "Ta", "Ta", "Ta", "Ta", "Ta", "Ta", "Ta", "Ta", "Ta", "Ta", "Ta", "Ta", "Ta", "Ta", "Ta", "Ta", "Ta", "Ta", "Ta", "Ta", "Ta", "Ta", "Ta"], "cell": [[9.348517, 0.0, 0.0], [0.0, 5.481054, 0.0], [0.0, 0.0, 28.438871]], "positions": [[5.85317, 3.276907, 22.007312], [8.190299, 1.690925, 22.125969], [5.85317, 0.286751, 23.280063], [8.190299, 4.209502, 23.778379], [5.85317, 2.76092, 24.634595], [8.190299, 1.24872, 25.24678], [5.85317, 5.25203, 25.992654], [8.190299, 3.761861, 26.69059], [5.85317, 2.259478, 27.392755], [8.190299, 0.776285, 28.102519], [1.178911, 4.751072, 0.355355], [3.51604, 3.267878, 1.065118], [1.178911, 1.765496, 1.767283], [3.51604, 0.275326, 2.46522], [1.178911, 4.278636, 3.211094], [3.51604, 2.766436, 3.823278], [1.178911, 1.317854, 4.679494], [3.51604, 5.240605, 5.17781], [1.178911, 3.836431, 6.331905], [3.51604, 2.250449, 6.450561], [5.85317, 0.53638, 20.669997], [3.51604, 4.431452, 20.55134], [5.85317, 3.027278, 19.397246], [3.51604, 1.468975, 18.89893], [5.85317, 0.020393, 18.042714], [3.51604, 3.989247, 17.430529], [5.85317, 2.511503, 16.684655], [3.51604, 1.021334, 15.986719], [5.85317, 5.000005, 15.284554], [3.51604, 3.516812, 14.57479], [5.85317, 2.010545, 13.883083], [3.51604, 0.527351, 13.17332], [5.85317, 4.506023, 12.471155], [3.51604, 3.015853, 11.773218], [5.85317, 1.538109, 11.027344], [3.51604, 5.506963, 10.41516], [5.85317, 4.058381, 9.558944], [3.51604, 2.500078, 9.060628], [5.85317, 1.095904, 7.906533], [3.51604, 4.990976, 7.787877], [1.178911, 3.276907, 22.007312], [3.51604, 1.690925, 22.125969], [1.178911, 0.286751, 23.280063], [3.51604, 4.209502, 23.778379], [1.178911, 2.76092, 24.634595], [3.51604, 1.24872, 25.24678], [1.178911, 5.25203, 25.992654], [3.51604, 3.761861, 26.69059], [1.178911, 2.259478, 27.392755], [3.51604, 0.776285, 28.102519], [5.85317, 4.751072, 0.355355], [8.190299, 3.267878, 1.065118], [5.85317, 1.765496, 1.767283], [8.190299, 0.275326, 2.46522], [5.85317, 4.278636, 3.211094], [8.190299, 2.766436, 3.823278], [5.85317, 1.317854, 4.679494], [8.190299, 5.240605, 5.17781], [5.85317, 3.836431, 6.331905], [8.190299, 2.250449, 6.450561], [1.178911, 0.53638, 20.669997], [8.190299, 4.431452, 20.55134], [1.178911, 3.027278, 19.397246], [8.190299, 1.468975, 18.89893], [1.178911, 0.020393, 18.042714], [8.190299, 3.989247, 17.430529], [1.178911, 2.511503, 16.684655], [8.190299, 1.021334, 15.986719], [1.178911, 5.000005, 15.284554], [8.190299, 3.516812, 14.57479], [1.178911, 2.010545, 13.883083], [8.190299, 0.527351, 13.17332], [1.178911, 4.506023, 12.471155], [8.190299, 3.015853, 11.773218], [1.178911, 1.538109, 11.027344], [8.190299, 5.506963, 10.41516], [1.178911, 4.058381, 9.558944], [8.190299, 2.500078, 9.060628], [1.178911, 1.095904, 7.906533], [8.190299, 4.990976, 7.787877]]}}, {"cell": "Σ11(332) tilt boundary with one W", "site": "in place of one Ta, 0.0 Å from site 5, 14 neighbours at 2.63–3.57 Å and the next at 4.52", "energy_from_the_grain_eV": -0.024, "k_mesh": [4, 6, 1], "energy_eV": -795990.5873654184, "stress_GPa": [[-0.851, -0.0, -0.0], [-0.0, 0.1205, 0.044], [-0.0, 0.044, 0.8587]], "total_site_moment_bohr_magnetons": 0.0, "start_made_by": "relaxation in the learned potential PET-OMat", "start_angstrom": {"symbols": ["Ta", "Ta", "Ta", "Ta", "Ta", "Ta", "Ta", "Ta", "Ta", "Ta", "Ta", "Ta", "Ta", "Ta", "Ta", "Ta", "Ta", "Ta", "Ta", "Ta", "Ta", "Ta", "Ta", "Ta", "Ta", "Ta", "Ta", "Ta", "Ta", "Ta", "Ta", "Ta", "Ta", "Ta", "Ta", "Ta", "Ta", "Ta", "Ta", "Ta", "Ta", "Ta", "Ta", "Ta", "W", "Ta", "Ta", "Ta", "Ta", "Ta", "Ta", "Ta", "Ta", "Ta", "Ta", "Ta", "Ta", "Ta", "Ta", "Ta", "Ta", "Ta", "Ta", "Ta", "Ta", "Ta", "Ta", "Ta", "Ta", "Ta", "Ta", "Ta", "Ta", "Ta", "Ta", "Ta", "Ta", "Ta", "Ta", "Ta"], "cell": [[9.348517, 0.0, 0.0], [0.0, 5.481054, 0.0], [0.0, 0.0, 28.438871]], "positions": [[5.856869, 3.292228, 22.022569], [8.188877, 1.697203, 22.118691], [5.856869, 0.290993, 23.288775], [8.219018, 4.202958, 23.808341], [5.856869, 2.767769, 24.638793], [8.223151, 1.273962, 25.245409], [5.856869, 5.267725, 25.987457], [8.182152, 3.777424, 26.704285], [5.856869, 2.266703, 27.390378], [8.199691, 0.789602, 28.096623], [1.18261, 4.764063, 0.345688], [3.513452, 3.276644, 1.061072], [1.18261, 1.776312, 1.761431], [3.518987, 0.285189, 2.460961], [1.18261, 4.289816, 3.207261], [3.517833, 2.7763, 3.822166], [1.18261, 1.328679, 4.678607], [3.519205, 5.251734, 5.179058], [1.18261, 3.845061, 6.324843], [3.519769, 2.259615, 6.45631], [5.856869, 0.536804, 20.68196], [3.517861, 4.432809, 20.568801], [5.856869, 3.022065, 19.412986], [3.518151, 1.464903, 18.906711], [5.856869, 0.013756, 18.052619], [3.519371, 3.982111, 17.442161], [5.856869, 2.504829, 16.696675], [3.519292, 1.013841, 15.996362], [5.856869, 4.991717, 15.294236], [3.519479, 3.509016, 14.583266], [5.856869, 2.002281, 13.892256], [3.519411, 0.520188, 13.180353], [5.856869, 4.498307, 12.479153], [3.519679, 3.009628, 11.779746], [5.856869, 1.531371, 11.033798], [3.519687, 5.500687, 10.42044], [5.856869, 4.052988, 9.562059], [3.519708, 2.49434, 9.067247], [5.856869, 1.094376, 7.904728], [3.519858, 4.989484, 7.792947], [1.18261, 3.269668, 22.056479], [3.524861, 1.697203, 22.118691], [1.18261, 0.323066, 23.295167], [3.49472, 4.202958, 23.808341], [1.18261, 2.755959, 24.630451], [3.490587, 1.273962, 25.245409], [1.18261, 5.216345, 25.981226], [3.531586, 3.777424, 26.704285], [1.18261, 2.272612, 27.34632], [3.514047, 0.789602, 28.096623], [5.856869, 4.760095, 0.353629], [8.200286, 3.276644, 1.061072], [5.856869, 1.778203, 1.765325], [8.194751, 0.285189, 2.460961], [5.856869, 4.290358, 3.212028], [8.195905, 2.7763, 3.822166], [5.856869, 1.329808, 4.676842], [8.194533, 5.251734, 5.179058], [5.856869, 3.845553, 6.324923], [8.193969, 2.259615, 6.45631], [1.18261, 0.531851, 20.68249], [8.195877, 4.432809, 20.568801], [1.18261, 3.025178, 19.421212], [8.195587, 1.464903, 18.906711], [1.18261, 0.012682, 18.055593], [8.194367, 3.982111, 17.442161], [1.18261, 2.504774, 16.699566], [8.194446, 1.013841, 15.996362], [1.18261, 4.991212, 15.295091], [8.194259, 3.509016, 14.583266], [1.18261, 2.002213, 13.893221], [8.194327, 0.520188, 13.180353], [1.18261, 4.498022, 12.479247], [8.194059, 3.009628, 11.779746], [1.18261, 1.531136, 11.033687], [8.194051, 5.500687, 10.42044], [1.18261, 4.052484, 9.561673], [8.19403, 2.49434, 9.067247], [1.18261, 1.094004, 7.904361], [8.19388, 4.989484, 7.792947]]}, "relaxed_by_dft_angstrom": {"symbols": ["Ta", "Ta", "Ta", "Ta", "Ta", "Ta", "Ta", "Ta", "Ta", "Ta", "Ta", "Ta", "Ta", "Ta", "Ta", "Ta", "Ta", "Ta", "Ta", "Ta", "Ta", "Ta", "Ta", "Ta", "Ta", "Ta", "Ta", "Ta", "Ta", "Ta", "Ta", "Ta", "Ta", "Ta", "Ta", "Ta", "Ta", "Ta", "Ta", "Ta", "Ta", "Ta", "Ta", "Ta", "W", "Ta", "Ta", "Ta", "Ta", "Ta", "Ta", "Ta", "Ta", "Ta", "Ta", "Ta", "Ta", "Ta", "Ta", "Ta", "Ta", "Ta", "Ta", "Ta", "Ta", "Ta", "Ta", "Ta", "Ta", "Ta", "Ta", "Ta", "Ta", "Ta", "Ta", "Ta", "Ta", "Ta", "Ta", "Ta"], "cell": [[9.348517, 0.0, 0.0], [0.0, 5.481054, 0.0], [0.0, 0.0, 28.438871]], "positions": [[5.856869, 3.275878, 22.008927], [8.192475, 1.693638, 22.147858], [5.856869, 0.277104, 23.285727], [8.218002, 4.198082, 23.814229], [5.856869, 2.762143, 24.635137], [8.226485, 1.272749, 25.244773], [5.856869, 5.264906, 25.986862], [8.179537, 3.773581, 26.70471], [5.856869, 2.263828, 27.394866], [8.198464, 0.78491, 28.095721], [1.18261, 4.759716, 0.346619], [3.515062, 3.276782, 1.061717], [1.18261, 1.77468, 1.757666], [3.51983, 0.284701, 2.459832], [1.18261, 4.287372, 3.204796], [3.51685, 2.773881, 3.820624], [1.18261, 1.323824, 4.675648], [3.518831, 5.244597, 5.176897], [1.18261, 3.839419, 6.330276], [3.5191, 2.250168, 6.450398], [5.856869, 0.547275, 20.677479], [3.516711, 4.438082, 20.582785], [5.856869, 3.036332, 19.400769], [3.517476, 1.471936, 18.911177], [5.856869, 0.023641, 18.050687], [3.520365, 3.986226, 17.443342], [5.856869, 2.508787, 16.691384], [3.519137, 1.015623, 15.996285], [5.856869, 4.994061, 15.292686], [3.519118, 3.51031, 14.583215], [5.856869, 2.00454, 13.890859], [3.519323, 0.521802, 13.180042], [5.856869, 4.500246, 12.479167], [3.51957, 3.010992, 11.778197], [5.856869, 1.534234, 11.033615], [3.519434, 5.504215, 10.418238], [5.856869, 4.057598, 9.565711], [3.52068, 2.500015, 9.062688], [5.856869, 1.09645, 7.911754], [3.519068, 4.991691, 7.787522], [1.18261, 3.267239, 22.04251], [3.521262, 1.693638, 22.147858], [1.18261, 0.311193, 23.292218], [3.495736, 4.198082, 23.814229], [1.18261, 2.754315, 24.621873], [3.487252, 1.272749, 25.244773], [1.18261, 5.210802, 25.98393], [3.5342, 3.773581, 26.70471], [1.18261, 2.26449, 27.341352], [3.515274, 0.78491, 28.095721], [5.856869, 4.763875, 0.356841], [8.198675, 3.276782, 1.061717], [5.856869, 1.781037, 1.767322], [8.193908, 0.284701, 2.459832], [5.856869, 4.290129, 3.215464], [8.196888, 2.773881, 3.820624], [5.856869, 1.325071, 4.678807], [8.194907, 5.244597, 5.176897], [5.856869, 3.838592, 6.337666], [8.194638, 2.250168, 6.450398], [1.18261, 0.545359, 20.675711], [8.197027, 4.438082, 20.582785], [1.18261, 3.036965, 19.413014], [8.196262, 1.471936, 18.911177], [1.18261, 0.018204, 18.052153], [8.193372, 3.986226, 17.443342], [1.18261, 2.507504, 16.696715], [8.194601, 1.015623, 15.996285], [1.18261, 4.993823, 15.294234], [8.19462, 3.51031, 14.583215], [1.18261, 2.003498, 13.890751], [8.194415, 0.521802, 13.180042], [1.18261, 4.499701, 12.477831], [8.194168, 3.010992, 11.778197], [1.18261, 1.533947, 11.032783], [8.194303, 5.504215, 10.418238], [1.18261, 4.056001, 9.562824], [8.193057, 2.500015, 9.062688], [1.18261, 1.096596, 7.911569], [8.194669, 4.991691, 7.787522]]}}, {"cell": "Σ11(332) tilt boundary with one W", "site": "in place of one Ta, 0.0 Å from site 7, 14 neighbours at 2.71–3.40 Å and the next at 4.44", "energy_from_the_grain_eV": -0.004, "k_mesh": [4, 6, 1], "energy_eV": -795990.5675527565, "stress_GPa": [[-0.8114, -0.0, -0.0], [-0.0, 0.1205, -0.0658], [-0.0, -0.0658, 0.8602]], "total_site_moment_bohr_magnetons": 0.0, "start_made_by": "relaxation in the learned potential PET-OMat", "start_angstrom": {"symbols": ["Ta", "Ta", "Ta", "Ta", "Ta", "Ta", "Ta", "Ta", "Ta", "Ta", "Ta", "Ta", "Ta", "Ta", "Ta", "Ta", "Ta", "Ta", "Ta", "Ta", "Ta", "Ta", "Ta", "Ta", "Ta", "Ta", "Ta", "Ta", "Ta", "Ta", "Ta", "Ta", "Ta", "Ta", "Ta", "Ta", "Ta", "Ta", "Ta", "Ta", "Ta", "Ta", "Ta", "Ta", "Ta", "Ta", "Ta", "Ta", "Ta", "Ta", "Ta", "Ta", "Ta", "W", "Ta", "Ta", "Ta", "Ta", "Ta", "Ta", "Ta", "Ta", "Ta", "Ta", "Ta", "Ta", "Ta", "Ta", "Ta", "Ta", "Ta", "Ta", "Ta", "Ta", "Ta", "Ta", "Ta", "Ta", "Ta", "Ta"], "cell": [[9.348517, 0.0, 0.0], [0.0, 5.481054, 0.0], [0.0, 0.0, 28.438871]], "positions": [[5.857305, 3.278493, 22.018661], [8.193998, 1.691643, 22.136212], [5.858783, 0.28761, 23.290923], [8.193998, 4.209636, 23.793248], [5.85757, 2.761705, 24.648213], [8.193998, 1.249037, 25.265137], [5.862648, 5.254861, 26.0049], [8.193998, 3.761054, 26.70677], [5.861107, 2.26009, 27.407886], [8.193998, 0.775322, 28.154296], [1.195612, 4.749648, 0.355304], [3.51974, 3.264802, 1.078736], [1.150047, 1.754006, 1.780499], [3.51974, 0.28288, 2.47379], [1.152369, 4.298657, 3.197045], [3.51974, 2.782789, 3.823877], [1.190908, 1.331593, 4.68376], [3.51974, 5.251984, 5.181747], [1.178781, 3.850152, 6.315987], [3.51974, 2.266435, 6.452305], [5.856109, 0.538948, 20.678763], [3.51974, 4.432118, 20.557509], [5.856909, 3.028129, 19.40512], [3.51974, 1.468121, 18.904356], [5.856913, 0.019394, 18.048903], [3.51974, 3.986578, 17.436076], [5.857044, 2.509097, 16.689834], [3.51974, 1.018031, 15.990555], [5.857167, 4.996567, 15.288774], [3.51974, 3.51357, 14.577451], [5.857301, 2.006452, 13.88627], [3.51974, 0.524448, 13.17484], [5.857174, 4.502446, 12.473466], [3.51974, 3.013544, 11.774463], [5.857941, 1.534975, 11.027508], [3.51974, 5.504692, 10.416833], [5.857163, 4.057033, 9.555565], [3.51974, 2.497932, 9.06348], [5.859013, 1.097321, 7.899138], [3.51974, 4.994316, 7.792519], [1.182175, 3.278493, 22.018661], [3.51974, 1.691187, 22.136942], [1.180697, 0.28761, 23.290923], [3.51974, 4.210355, 23.786854], [1.18191, 2.761705, 24.648213], [3.51974, 1.248899, 25.260551], [1.176832, 5.254861, 26.0049], [3.51974, 3.765861, 26.703255], [1.178373, 2.26009, 27.407886], [3.51974, 0.7818, 28.117031], [5.843868, 4.749648, 0.355304], [8.193998, 3.31843, 1.08149], [5.889433, 1.754006, 1.780499], [8.193998, 0.281782, 2.475064], [5.887111, 4.298657, 3.197045], [8.193998, 2.734018, 3.813687], [5.848572, 1.331593, 4.68376], [8.193998, 5.261659, 5.142635], [5.860699, 3.850152, 6.315987], [8.193998, 2.265326, 6.453222], [1.183371, 0.538948, 20.678763], [8.193998, 4.434046, 20.561185], [1.182571, 3.028129, 19.40512], [8.193998, 1.468691, 18.905387], [1.182567, 0.019394, 18.048903], [8.193998, 3.986903, 17.436809], [1.182436, 2.509097, 16.689834], [8.193998, 1.018165, 15.990627], [1.182313, 4.996567, 15.288774], [8.193998, 3.513932, 14.57723], [1.182179, 2.006452, 13.88627], [8.193998, 0.524557, 13.172997], [1.182306, 4.502446, 12.473466], [8.193998, 3.014536, 11.773535], [1.181539, 1.534975, 11.027508], [8.193998, 5.50416, 10.410182], [1.182316, 4.057033, 9.555565], [8.193998, 2.500244, 9.062283], [1.180467, 1.097321, 7.899138], [8.193998, 4.990504, 7.77852]]}, "relaxed_by_dft_angstrom": {"symbols": ["Ta", "Ta", "Ta", "Ta", "Ta", "Ta", "Ta", "Ta", "Ta", "Ta", "Ta", "Ta", "Ta", "Ta", "Ta", "Ta", "Ta", "Ta", "Ta", "Ta", "Ta", "Ta", "Ta", "Ta", "Ta", "Ta", "Ta", "Ta", "Ta", "Ta", "Ta", "Ta", "Ta", "Ta", "Ta", "Ta", "Ta", "Ta", "Ta", "Ta", "Ta", "Ta", "Ta", "Ta", "Ta", "Ta", "Ta", "Ta", "Ta", "Ta", "Ta", "Ta", "Ta", "W", "Ta", "Ta", "Ta", "Ta", "Ta", "Ta", "Ta", "Ta", "Ta", "Ta", "Ta", "Ta", "Ta", "Ta", "Ta", "Ta", "Ta", "Ta", "Ta", "Ta", "Ta", "Ta", "Ta", "Ta", "Ta", "Ta"], "cell": [[9.348517, 0.0, 0.0], [0.0, 5.481054, 0.0], [0.0, 0.0, 28.438871]], "positions": [[5.858296, 3.279917, 22.019724], [8.193998, 1.692013, 22.134332], [5.859535, 0.289493, 23.292161], [8.193998, 4.211872, 23.792328], [5.856564, 2.763381, 24.649831], [8.193998, 1.251763, 25.268179], [5.860907, 5.254955, 26.006078], [8.193998, 3.765202, 26.708352], [5.86062, 2.262368, 27.407668], [8.193998, 0.779838, 28.156716], [1.197899, 4.751299, 0.354092], [3.51974, 3.262116, 1.078252], [1.148246, 1.750499, 1.783784], [3.51974, 0.278826, 2.471262], [1.150626, 4.29804, 3.201028], [3.51974, 2.777678, 3.824493], [1.191193, 1.323582, 4.690013], [3.51974, 5.245299, 5.18083], [1.179467, 3.840381, 6.327648], [3.51974, 2.258348, 6.449118], [5.856658, 0.535827, 20.680228], [3.51974, 4.428912, 20.552712], [5.856812, 3.02514, 19.407033], [3.51974, 1.466656, 18.903233], [5.856964, 0.017457, 18.050282], [3.51974, 3.986448, 17.433904], [5.857384, 2.508892, 16.690266], [3.51974, 1.018946, 15.990237], [5.857805, 4.997811, 15.288679], [3.51974, 3.515624, 14.578109], [5.857787, 2.009665, 13.885469], [3.51974, 0.527424, 13.175554], [5.858653, 4.506913, 12.473136], [3.51974, 3.018323, 11.776624], [5.859274, 1.540488, 11.029565], [3.51974, 5.510325, 10.416528], [5.856805, 4.063407, 9.5588], [3.51974, 2.503855, 9.062726], [5.858422, 1.103831, 7.920612], [3.51974, 4.999004, 7.790191], [1.181184, 3.279917, 22.019724], [3.51974, 1.693511, 22.131441], [1.179945, 0.289493, 23.292161], [3.51974, 4.210016, 23.783748], [1.182916, 2.763381, 24.649831], [3.51974, 1.247508, 25.257625], [1.178573, 5.254955, 26.006078], [3.51974, 3.764497, 26.700832], [1.17886, 2.262368, 27.407668], [3.51974, 0.784066, 28.11091], [5.841581, 4.751299, 0.354092], [8.193998, 3.317368, 1.077342], [5.891234, 1.750499, 1.783784], [8.193998, 0.275192, 2.468522], [5.888853, 4.29804, 3.201028], [8.193998, 2.721347, 3.805943], [5.848287, 1.323582, 4.690013], [8.193998, 5.244292, 5.129213], [5.860012, 3.840381, 6.327648], [8.193998, 2.247713, 6.443532], [1.182821, 0.535827, 20.680228], [8.193998, 4.431439, 20.557715], [1.182667, 3.02514, 19.407033], [8.193998, 1.46727, 18.904312], [1.182516, 0.017457, 18.050282], [8.193998, 3.987069, 17.434846], [1.182096, 2.508892, 16.690266], [8.193998, 1.018785, 15.99032], [1.181674, 4.997811, 15.288679], [8.193998, 3.515392, 14.577509], [1.181693, 2.009665, 13.885469], [8.193998, 0.528281, 13.172076], [1.180827, 4.506913, 12.473136], [8.193998, 3.019206, 11.769176], [1.180206, 1.540488, 11.029565], [8.193998, 5.511183, 10.401746], [1.182675, 4.063407, 9.5588], [8.193998, 2.512223, 9.054819], [1.181058, 1.103831, 7.920612], [8.193998, 4.996817, 7.759222]]}}, {"cell": "Σ11(332) tilt boundary with one W", "site": "in place of one Ta, with the grains slid, 14 neighbours at 2.80–3.36 Å and the next at 4.60", "energy_from_the_grain_eV": 0.076, "k_mesh": [4, 6, 1], "energy_eV": -795990.4866125388, "stress_GPa": [[-0.8808, -0.0, -0.0], [-0.0, 0.1884, 0.1936], [-0.0, 0.1936, 0.9431]], "total_site_moment_bohr_magnetons": 0.0, "start_made_by": "relaxation in the learned potential PET-OMat", "start_angstrom": {"symbols": ["Ta", "Ta", "Ta", "Ta", "Ta", "Ta", "Ta", "Ta", "Ta", "Ta", "Ta", "Ta", "Ta", "Ta", "Ta", "Ta", "Ta", "Ta", "Ta", "Ta", "Ta", "Ta", "Ta", "Ta", "Ta", "Ta", "Ta", "Ta", "Ta", "Ta", "Ta", "Ta", "Ta", "Ta", "Ta", "Ta", "Ta", "Ta", "Ta", "Ta", "Ta", "W", "Ta", "Ta", "Ta", "Ta", "Ta", "Ta", "Ta", "Ta", "Ta", "Ta", "Ta", "Ta", "Ta", "Ta", "Ta", "Ta", "Ta", "Ta", "Ta", "Ta", "Ta", "Ta", "Ta", "Ta", "Ta", "Ta", "Ta", "Ta", "Ta", "Ta", "Ta", "Ta", "Ta", "Ta", "Ta", "Ta", "Ta", "Ta"], "cell": [[9.348517, 0.0, 0.0], [0.0, 5.481054, 0.0], [0.0, 0.0, 28.438871]], "positions": [[5.822603, 2.428702, 21.754379], [8.193999, 0.958516, 22.380798], [5.820644, -0.535485, 23.091526], [8.193999, 3.476593, 23.831187], [5.875533, 1.957911, 24.539414], [8.193999, 0.476762, 25.249396], [5.852738, 4.468775, 25.943082], [8.193999, 2.973989, 26.632173], [5.852408, 1.503039, 27.405443], [8.193999, -0.024158, 27.98474], [1.183138, 4.026812, 0.424132], [3.51974, 2.443252, 0.866654], [1.183054, 1.061215, 2.037611], [3.51974, -0.519051, 2.189064], [1.182734, 3.853068, 3.677311], [3.51974, 2.277216, 3.505833], [1.18296, 1.352521, 5.266143], [3.51974, 5.278957, 4.83805], [1.183107, 4.326527, 6.774532], [3.51974, 2.807495, 6.140739], [5.874333, -0.047464, 20.349563], [3.51974, 3.983197, 21.029071], [5.845167, 2.956595, 19.054679], [3.51974, 1.41931, 19.574005], [5.850361, 0.483212, 17.717627], [3.51974, 4.388908, 17.974167], [5.858147, 3.335254, 16.404446], [3.51974, 1.757504, 16.353306], [5.857056, 5.86919, 15.085366], [3.51974, 4.276866, 14.686544], [5.857592, 2.847223, 13.766246], [3.51974, 1.30259, 13.20932], [5.856155, 5.313057, 12.419359], [3.51974, 3.813182, 11.741912], [5.856119, 2.313736, 11.040756], [3.51974, 6.319477, 10.317119], [5.856319, 4.798356, 9.626411], [3.51974, 3.333647, 8.884217], [5.856356, 1.822567, 8.158402], [3.51974, 5.809453, 7.52521], [1.216877, 2.428702, 21.754379], [3.51974, 0.953093, 22.383667], [1.218836, -0.535485, 23.091526], [3.51974, 3.407155, 23.8307], [1.163947, 1.957911, 24.539414], [3.51974, 0.482643, 25.206247], [1.186742, 4.468775, 25.943082], [3.51974, 2.975536, 26.62929], [1.187072, 1.503039, 27.405443], [3.51974, -0.029662, 27.976906], [5.856343, 4.026812, 0.424132], [8.193999, 2.445369, 0.871917], [5.856427, 1.061215, 2.037611], [8.193999, -0.519457, 2.191572], [5.856746, 3.853068, 3.677311], [8.193999, 2.276261, 3.508385], [5.85652, 1.352521, 5.266143], [8.193999, 5.278621, 4.840347], [5.856373, 4.326527, 6.774532], [8.193999, 2.807569, 6.142129], [1.165147, -0.047464, 20.349563], [8.193999, 3.925104, 21.014233], [1.194313, 2.956595, 19.054679], [8.193999, 1.42584, 19.510396], [1.189119, 0.483212, 17.717627], [8.193999, 4.391193, 17.959904], [1.181333, 3.335254, 16.404446], [8.193999, 1.746917, 16.314464], [1.182424, 5.86919, 15.085366], [8.193999, 4.272182, 14.674263], [1.181888, 2.847223, 13.766246], [8.193999, 1.300746, 13.203603], [1.183325, 5.313057, 12.419359], [8.193999, 3.813086, 11.737769], [1.183361, 2.313736, 11.040756], [8.193999, 6.319625, 10.31504], [1.183161, 4.798356, 9.626411], [8.193999, 3.333685, 8.883706], [1.183124, 1.822567, 8.158402], [8.193999, 5.809528, 7.525819]]}, "relaxed_by_dft_angstrom": {"symbols": ["Ta", "Ta", "Ta", "Ta", "Ta", "Ta", "Ta", "Ta", "Ta", "Ta", "Ta", "Ta", "Ta", "Ta", "Ta", "Ta", "Ta", "Ta", "Ta", "Ta", "Ta", "Ta", "Ta", "Ta", "Ta", "Ta", "Ta", "Ta", "Ta", "Ta", "Ta", "Ta", "Ta", "Ta", "Ta", "Ta", "Ta", "Ta", "Ta", "Ta", "Ta", "W", "Ta", "Ta", "Ta", "Ta", "Ta", "Ta", "Ta", "Ta", "Ta", "Ta", "Ta", "Ta", "Ta", "Ta", "Ta", "Ta", "Ta", "Ta", "Ta", "Ta", "Ta", "Ta", "Ta", "Ta", "Ta", "Ta", "Ta", "Ta", "Ta", "Ta", "Ta", "Ta", "Ta", "Ta", "Ta", "Ta", "Ta", "Ta"], "cell": [[9.348517, 0.0, 0.0], [0.0, 5.481054, 0.0], [0.0, 0.0, 28.438871]], "positions": [[5.821303, 2.447418, 21.739176], [8.193999, 0.974994, 22.427536], [5.820324, -0.510252, 23.117184], [8.193999, 3.476437, 23.828913], [5.875461, 1.966809, 24.542291], [8.193999, 0.479145, 25.234551], [5.852275, 4.464535, 25.932704], [8.193999, 2.980546, 26.632924], [5.853989, 1.501106, 27.382027], [8.193999, -0.000913, 27.995898], [1.182892, 4.031628, 0.412238], [3.51974, 2.476739, 0.899651], [1.18275, 1.084334, 2.072372], [3.51974, -0.496426, 2.177251], [1.183478, 3.849268, 3.651352], [3.51974, 2.263873, 3.512553], [1.182846, 1.346533, 5.301693], [3.51974, 5.266695, 4.787282], [1.183346, 4.316447, 6.767123], [3.51974, 2.801349, 6.147318], [5.875042, -0.023181, 20.35488], [3.51974, 4.010488, 21.005501], [5.846051, 2.984654, 19.013002], [3.51974, 1.441304, 19.607845], [5.851934, 0.49784, 17.722607], [3.51974, 4.398659, 17.950013], [5.859466, 3.296935, 16.404804], [3.51974, 1.717425, 16.346114], [5.856803, 5.82118, 15.114219], [3.51974, 4.25367, 14.678657], [5.85644, 2.816895, 13.781023], [3.51974, 1.296154, 13.180434], [5.855729, 5.305234, 12.41795], [3.51974, 3.814708, 11.731971], [5.855669, 2.312758, 11.024139], [3.51974, 6.309936, 10.314457], [5.85659, 4.802761, 9.619861], [3.51974, 3.315839, 8.912481], [5.856553, 1.811897, 8.210516], [3.51974, 5.799422, 7.50744], [1.218177, 2.447418, 21.739176], [3.51974, 0.966889, 22.424602], [1.219156, -0.510252, 23.117184], [3.51974, 3.39957, 23.814553], [1.164019, 1.966809, 24.542291], [3.51974, 0.479129, 25.178917], [1.187205, 4.464535, 25.932704], [3.51974, 2.972198, 26.625898], [1.185491, 1.501106, 27.382027], [3.51974, -0.011337, 27.981838], [5.856589, 4.031628, 0.412238], [8.193999, 2.476185, 0.907879], [5.85673, 1.084334, 2.072372], [8.193999, -0.49958, 2.181172], [5.856002, 3.849268, 3.651352], [8.193999, 2.263715, 3.519143], [5.856635, 1.346533, 5.301693], [8.193999, 5.265126, 4.789079], [5.856134, 4.316447, 6.767123], [8.193999, 2.800875, 6.149302], [1.164439, -0.023181, 20.35488], [8.193999, 3.944572, 20.999234], [1.193429, 2.984654, 19.013002], [8.193999, 1.443858, 19.537669], [1.187546, 0.49784, 17.722607], [8.193999, 4.410077, 17.933592], [1.180014, 3.296935, 16.404804], [8.193999, 1.709971, 16.319068], [1.182678, 5.82118, 15.114219], [8.193999, 4.251164, 14.66713], [1.183041, 2.816895, 13.781023], [8.193999, 1.296522, 13.175667], [1.183751, 5.305234, 12.41795], [8.193999, 3.814288, 11.727543], [1.183811, 2.312758, 11.024139], [8.193999, 6.310642, 10.313101], [1.182891, 4.802761, 9.619861], [8.193999, 3.315744, 8.912362], [1.182927, 1.811897, 8.210516], [8.193999, 5.799113, 7.507851]]}}, {"cell": "clean Σ5(310) tilt boundary", "k_mesh": [3, 3, 2], "energy_eV": -1073966.1591123475, "stress_GPa": [[4.445, -0.6152, -0.0], [-0.6152, 2.4712, -0.0], [-0.0, -0.0, -0.3537]], "total_site_moment_bohr_magnetons": 0.0, "start_made_by": "relaxation in the learned potential PET-OMat", "start_angstrom": {"symbols": ["Ta", "Ta", "Ta", "Ta", "Ta", "Ta", "Ta", "Ta", "Ta", "Ta", "Ta", "Ta", "Ta", "Ta", "Ta", "Ta", "Ta", "Ta", "Ta", "Ta", "Ta", "Ta", "Ta", "Ta", "Ta", "Ta", "Ta", "Ta", "Ta", "Ta", "Ta", "Ta", "Ta", "Ta", "Ta", "Ta", "Ta", "Ta", "Ta", "Ta", "Ta", "Ta", "Ta", "Ta", "Ta", "Ta", "Ta", "Ta", "Ta", "Ta", "Ta", "Ta", "Ta", "Ta", "Ta", "Ta", "Ta", "Ta", "Ta", "Ta", "Ta", "Ta", "Ta", "Ta", "Ta", "Ta", "Ta", "Ta", "Ta", "Ta", "Ta", "Ta", "Ta", "Ta", "Ta", "Ta", "Ta", "Ta", "Ta", "Ta", "Ta", "Ta", "Ta", "Ta", "Ta", "Ta", "Ta", "Ta", "Ta", "Ta", "Ta", "Ta", "Ta", "Ta", "Ta", "Ta", "Ta", "Ta", "Ta", "Ta", "Ta", "Ta", "Ta", "Ta", "Ta", "Ta", "Ta", "Ta"], "cell": [[9.9156, 0.0, 0.0], [0.0, 10.45196, 0.0], [0.0, 0.0, 19.384134]], "positions": [[1.905677, 3.169323, 15.113275], [3.270764, 1.072866, 16.340495], [3.306898, 4.195458, 17.277204], [1.675744, 2.128927, 18.342843], [9.922451, 0.007897, 19.390489], [3.295758, 3.112848, 1.054], [1.664604, 1.046316, 2.11964], [1.700738, 4.168909, 3.056348], [3.065825, 2.072451, 4.283569], [1.079377, 0.556333, 13.975636], [4.097064, 3.685856, 12.748415], [2.480598, 1.582468, 11.811707], [2.502044, 4.741917, 10.746067], [0.833151, 2.620887, 9.698422], [2.469458, 0.499858, 8.650776], [2.490904, 3.659306, 7.585136], [0.874438, 1.555919, 6.648428], [3.892125, 4.685441, 5.421208], [3.558277, 8.395303, 15.113275], [4.923364, 6.298846, 16.340495], [4.959498, 9.421438, 17.277204], [3.328344, 7.354907, 18.342843], [1.659451, 5.233877, 19.390489], [4.948358, 8.338828, 1.054], [3.317204, 6.272296, 2.11964], [3.353338, 9.394889, 3.056348], [4.718425, 7.298431, 4.283569], [2.731977, 5.782313, 13.975636], [5.749664, 8.911836, 12.748415], [4.133198, 6.808448, 11.811707], [4.154644, 9.967897, 10.746067], [2.485751, 7.846867, 9.698422], [4.122058, 5.725838, 8.650776], [4.143504, 8.885286, 7.585136], [2.527038, 6.781899, 6.648428], [5.544725, 9.911421, 5.421208], [5.210877, 3.169323, 15.113275], [6.575964, 1.072866, 16.340495], [6.612098, 4.195458, 17.277204], [4.980944, 2.128927, 18.342843], [3.312051, 0.007897, 19.390489], [6.600958, 3.112848, 1.054], [4.969804, 1.046316, 2.11964], [5.005938, 4.168909, 3.056348], [6.371025, 2.072451, 4.283569], [4.384577, 0.556333, 13.975636], [7.402264, 3.685856, 12.748415], [5.785798, 1.582468, 11.811707], [5.807244, 4.741917, 10.746067], [4.138351, 2.620887, 9.698422], [5.774658, 0.499858, 8.650776], [5.796104, 3.659306, 7.585136], [4.179638, 1.555919, 6.648428], [7.197325, 4.685441, 5.421208], [6.863477, 8.395303, 15.113275], [8.228564, 6.298846, 16.340495], [8.264698, 9.421438, 17.277204], [6.633544, 7.354907, 18.342843], [4.964651, 5.233877, 19.390489], [8.253558, 8.338828, 1.054], [6.622404, 6.272296, 2.11964], [6.658538, 9.394889, 3.056348], [8.023625, 7.298431, 4.283569], [6.037177, 5.782313, 13.975636], [9.054864, 8.911836, 12.748415], [7.438398, 6.808448, 11.811707], [7.459844, 9.967897, 10.746067], [5.790951, 7.846867, 9.698422], [7.427258, 5.725838, 8.650776], [7.448704, 8.885286, 7.585136], [5.832238, 6.781899, 6.648428], [8.849925, 9.911421, 5.421208], [8.516077, 3.169323, 15.113275], [9.881164, 1.072866, 16.340495], [9.917298, 4.195458, 17.277204], [8.286144, 2.128927, 18.342843], [6.617251, 0.007897, 19.390489], [9.906158, 3.112848, 1.054], [8.275004, 1.046316, 2.11964], [8.311138, 4.168909, 3.056348], [9.676225, 2.072451, 4.283569], [7.689777, 0.556333, 13.975636], [0.791864, 3.685856, 12.748415], [9.090998, 1.582468, 11.811707], [9.112444, 4.741917, 10.746067], [7.443551, 2.620887, 9.698422], [9.079858, 0.499858, 8.650776], [9.101304, 3.659306, 7.585136], [7.484838, 1.555919, 6.648428], [0.586925, 4.685441, 5.421208], [0.253077, 8.395303, 15.113275], [1.618164, 6.298846, 16.340495], [1.654298, 9.421438, 17.277204], [0.023144, 7.354907, 18.342843], [8.269851, 5.233877, 19.390489], [1.643158, 8.338828, 1.054], [9.927604, 6.272296, 2.11964], [0.048138, 9.394889, 3.056348], [1.413225, 7.298431, 4.283569], [9.342377, 5.782313, 13.975636], [2.444464, 8.911836, 12.748415], [0.827998, 6.808448, 11.811707], [0.849444, 9.967897, 10.746067], [9.096151, 7.846867, 9.698422], [0.816858, 5.725838, 8.650776], [0.838304, 8.885286, 7.585136], [9.137438, 6.781899, 6.648428], [2.239525, 9.911421, 5.421208]]}, "relaxed_by_dft_angstrom": {"symbols": ["Ta", "Ta", "Ta", "Ta", "Ta", "Ta", "Ta", "Ta", "Ta", "Ta", "Ta", "Ta", "Ta", "Ta", "Ta", "Ta", "Ta", "Ta", "Ta", "Ta", "Ta", "Ta", "Ta", "Ta", "Ta", "Ta", "Ta", "Ta", "Ta", "Ta", "Ta", "Ta", "Ta", "Ta", "Ta", "Ta", "Ta", "Ta", "Ta", "Ta", "Ta", "Ta", "Ta", "Ta", "Ta", "Ta", "Ta", "Ta", "Ta", "Ta", "Ta", "Ta", "Ta", "Ta", "Ta", "Ta", "Ta", "Ta", "Ta", "Ta", "Ta", "Ta", "Ta", "Ta", "Ta", "Ta", "Ta", "Ta", "Ta", "Ta", "Ta", "Ta", "Ta", "Ta", "Ta", "Ta", "Ta", "Ta", "Ta", "Ta", "Ta", "Ta", "Ta", "Ta", "Ta", "Ta", "Ta", "Ta", "Ta", "Ta", "Ta", "Ta", "Ta", "Ta", "Ta", "Ta", "Ta", "Ta", "Ta", "Ta", "Ta", "Ta", "Ta", "Ta", "Ta", "Ta", "Ta", "Ta"], "cell": [[9.9156, 0.0, 0.0], [0.0, 10.45196, 0.0], [0.0, 0.0, 19.384134]], "positions": [[1.894236, 3.07881, 15.076923], [3.283706, 1.064273, 16.367725], [3.313852, 4.16955, 17.258926], [1.668382, 2.124021, 18.364263], [9.922451, 0.007897, 19.390489], [3.30312, 3.117753, 1.03258], [1.65765, 1.072225, 2.137918], [1.687796, 4.177501, 3.029118], [3.077266, 2.162964, 4.31992], [1.067936, 0.46582, 14.011987], [4.110006, 3.677263, 12.721185], [2.487552, 1.55656, 11.829985], [2.494682, 4.737011, 10.724647], [0.833151, 2.620887, 9.698422], [2.47682, 0.504763, 8.672196], [2.48395, 3.685215, 7.566859], [0.861496, 1.564511, 6.675658], [3.903566, 4.775954, 5.384856], [3.546836, 8.30479, 15.076923], [4.936306, 6.290253, 16.367725], [4.966452, 9.39553, 17.258926], [3.320982, 7.350001, 18.364263], [1.659451, 5.233877, 19.390489], [4.95572, 8.343733, 1.03258], [3.31025, 6.298205, 2.137918], [3.340396, 9.403481, 3.029118], [4.729866, 7.388944, 4.31992], [2.720536, 5.6918, 14.011987], [5.762606, 8.903243, 12.721185], [4.140152, 6.78254, 11.829985], [4.147282, 9.962991, 10.724647], [2.485751, 7.846867, 9.698422], [4.12942, 5.730743, 8.672196], [4.13655, 8.911195, 7.566859], [2.514096, 6.790491, 6.675658], [5.556166, 10.001934, 5.384856], [5.199436, 3.07881, 15.076923], [6.588906, 1.064273, 16.367725], [6.619052, 4.16955, 17.258926], [4.973582, 2.124021, 18.364263], [3.312051, 0.007897, 19.390489], [6.60832, 3.117753, 1.03258], [4.96285, 1.072225, 2.137918], [4.992996, 4.177501, 3.029118], [6.382466, 2.162964, 4.31992], [4.373136, 0.46582, 14.011987], [7.415206, 3.677263, 12.721185], [5.792752, 1.55656, 11.829985], [5.799882, 4.737011, 10.724647], [4.138351, 2.620887, 9.698422], [5.78202, 0.504763, 8.672196], [5.78915, 3.685215, 7.566859], [4.166696, 1.564511, 6.675658], [7.208766, 4.775954, 5.384856], [6.852036, 8.30479, 15.076923], [8.241506, 6.290253, 16.367725], [8.271652, 9.39553, 17.258926], [6.626182, 7.350001, 18.364263], [4.964651, 5.233877, 19.390489], [8.26092, 8.343733, 1.03258], [6.61545, 6.298205, 2.137918], [6.645596, 9.403481, 3.029118], [8.035066, 7.388944, 4.31992], [6.025736, 5.6918, 14.011987], [9.067806, 8.903243, 12.721185], [7.445352, 6.78254, 11.829985], [7.452482, 9.962991, 10.724647], [5.790951, 7.846867, 9.698422], [7.43462, 5.730743, 8.672196], [7.44175, 8.911195, 7.566859], [5.819296, 6.790491, 6.675658], [8.861366, 10.001934, 5.384856], [8.504636, 3.07881, 15.076923], [9.894106, 1.064273, 16.367725], [9.924252, 4.16955, 17.258926], [8.278782, 2.124021, 18.364263], [6.617251, 0.007897, 19.390489], [9.91352, 3.117753, 1.03258], [8.26805, 1.072225, 2.137918], [8.298196, 4.177501, 3.029118], [9.687666, 2.162964, 4.31992], [7.678336, 0.46582, 14.011987], [0.804806, 3.677263, 12.721185], [9.097952, 1.55656, 11.829985], [9.105082, 4.737011, 10.724647], [7.443551, 2.620887, 9.698422], [9.08722, 0.504763, 8.672196], [9.09435, 3.685215, 7.566859], [7.471896, 1.564511, 6.675658], [0.598366, 4.775954, 5.384856], [0.241636, 8.30479, 15.076923], [1.631106, 6.290253, 16.367725], [1.661252, 9.39553, 17.258926], [0.015782, 7.350001, 18.364263], [8.269851, 5.233877, 19.390489], [1.65052, 8.343733, 1.03258], [9.92065, 6.298205, 2.137918], [0.035196, 9.403481, 3.029118], [1.424666, 7.388944, 4.31992], [9.330936, 5.6918, 14.011987], [2.457406, 8.903243, 12.721185], [0.834952, 6.78254, 11.829985], [0.842082, 9.962991, 10.724647], [9.096151, 7.846867, 9.698422], [0.82422, 5.730743, 8.672196], [0.83135, 8.911195, 7.566859], [9.124496, 6.790491, 6.675658], [2.250966, 10.001934, 5.384856]]}}, {"cell": "Σ5(310) tilt boundary with one W", "site": "in place of one Ta, 0.0 Å from site 4, with like sites only 2.81 Å apart, 14 neighbours at 2.73–3.46 Å and the next at 4.54", "energy_from_the_grain_eV": -0.001, "k_mesh": [3, 3, 2], "energy_eV": -1074419.347864088, "stress_GPa": [[4.671, -0.6419, -0.0128], [-0.6419, 2.6979, 0.001], [-0.0128, 0.001, -0.1732]], "total_site_moment_bohr_magnetons": 0.0, "start_made_by": "relaxation in the learned potential PET-OMat", "start_angstrom": {"symbols": ["Ta", "Ta", "Ta", "Ta", "Ta", "Ta", "Ta", "Ta", "Ta", "Ta", "Ta", "Ta", "Ta", "Ta", "Ta", "Ta", "Ta", "Ta", "Ta", "Ta", "Ta", "Ta", "Ta", "Ta", "Ta", "Ta", "Ta", "Ta", "Ta", "Ta", "Ta", "Ta", "Ta", "Ta", "Ta", "Ta", "Ta", "Ta", "Ta", "Ta", "Ta", "Ta", "Ta", "Ta", "Ta", "Ta", "Ta", "Ta", "Ta", "Ta", "Ta", "Ta", "Ta", "Ta", "Ta", "Ta", "Ta", "Ta", "Ta", "Ta", "Ta", "Ta", "Ta", "Ta", "Ta", "Ta", "W", "Ta", "Ta", "Ta", "Ta", "Ta", "Ta", "Ta", "Ta", "Ta", "Ta", "Ta", "Ta", "Ta", "Ta", "Ta", "Ta", "Ta", "Ta", "Ta", "Ta", "Ta", "Ta", "Ta", "Ta", "Ta", "Ta", "Ta", "Ta", "Ta", "Ta", "Ta", "Ta", "Ta", "Ta", "Ta", "Ta", "Ta", "Ta", "Ta", "Ta", "Ta"], "cell": [[9.9156, 0.0, 0.0], [0.0, 10.45196, 0.0], [0.0, 0.0, 19.384134]], "positions": [[1.88935, 3.089613, 15.082172], [3.284781, 1.071847, 16.36329], [3.30852, 4.178263, 17.263038], [1.670453, 2.132083, 18.369164], [9.920819, 0.016164, 19.395698], [3.299501, 3.126264, 1.036454], [1.655974, 1.081955, 2.142628], [1.686488, 4.186243, 3.035925], [3.079697, 2.16963, 4.327978], [1.035577, 0.480511, 14.007318], [4.113981, 3.663497, 12.719903], [2.492749, 1.54902, 11.83846], [2.495292, 4.731384, 10.733711], [0.83598, 2.615423, 9.70451], [2.479537, 0.499113, 8.680961], [2.487438, 3.68104, 7.575161], [0.864853, 1.560273, 6.686309], [3.926101, 4.764588, 5.402871], [3.588096, 8.29282, 15.067472], [4.941581, 6.292041, 16.379935], [4.964841, 9.40576, 17.261151], [3.318103, 7.358391, 18.368331], [1.656727, 5.243892, 19.396856], [4.953369, 8.352876, 1.037584], [3.304313, 6.310316, 2.144689], [3.338136, 9.412622, 3.033552], [4.723766, 7.400891, 4.332338], [2.735719, 5.681654, 14.020375], [5.802118, 8.918006, 12.684628], [4.140433, 6.782791, 11.838062], [4.134591, 9.954464, 10.729843], [2.488731, 7.837567, 9.707228], [4.132949, 5.726795, 8.682227], [4.140431, 8.906525, 7.575684], [2.518805, 6.781276, 6.68039], [5.559684, 10.006729, 5.397962], [5.191716, 3.084463, 15.08217], [6.587266, 1.076071, 16.374929], [6.621044, 4.175995, 17.263936], [4.970708, 2.131601, 18.367869], [3.309277, 0.014764, 19.393212], [6.606935, 3.126664, 1.037869], [4.961729, 1.080777, 2.142458], [4.989155, 4.190182, 3.029349], [6.365216, 2.182062, 4.334899], [4.402041, 0.453858, 14.018288], [7.412882, 3.664381, 12.728503], [5.824286, 1.518879, 11.816635], [5.799358, 4.729835, 10.7347], [4.140432, 2.612779, 9.708101], [5.806649, 0.487383, 8.703747], [5.793778, 3.674137, 7.575258], [4.16541, 1.560079, 6.689377], [7.219193, 4.775581, 5.401167], [6.847108, 8.315651, 15.070893], [8.240898, 6.301965, 16.369647], [8.270273, 9.405959, 17.25997], [6.627707, 7.359966, 18.371071], [4.96238, 5.242224, 19.396806], [8.25795, 8.352711, 1.036896], [6.613469, 6.309231, 2.144345], [6.643051, 9.413161, 3.035293], [8.027383, 7.401966, 4.334266], [6.015408, 5.6996, 14.015773], [9.040619, 8.916832, 12.687503], [7.448175, 6.761317, 11.836418], [7.452366, 9.949958, 10.715896], [5.810494, 7.863791, 9.711], [7.436656, 5.728211, 8.681], [7.443828, 8.901297, 7.557082], [5.818185, 6.785325, 6.68346], [8.884919, 10.002212, 5.40076], [8.512291, 3.087855, 15.084537], [9.90169, 1.073475, 16.380356], [9.923796, 4.182445, 17.264951], [8.276289, 2.13493, 18.373546], [6.616109, 0.016415, 19.397259], [9.911676, 3.127497, 1.039834], [8.263665, 1.084355, 2.146201], [8.295592, 4.186382, 3.035899], [9.687493, 2.174223, 4.331432], [7.718435, 0.473366, 14.043225], [0.798077, 3.665748, 12.724833], [9.073575, 1.523654, 11.804177], [9.107456, 4.730344, 10.734131], [7.443485, 2.631558, 9.696546], [9.06684, 0.487495, 8.704132], [9.099917, 3.676896, 7.574201], [7.475306, 1.557393, 6.682207], [0.605981, 4.775112, 5.400046], [0.220455, 8.323973, 15.073484], [1.631052, 6.307683, 16.363089], [1.666431, 9.398558, 17.254096], [0.016165, 7.360291, 18.364896], [8.268464, 5.243229, 19.396941], [1.648768, 8.35272, 1.03452], [9.918096, 6.307876, 2.144893], [0.030586, 9.413562, 3.02879], [1.408816, 7.407563, 4.335939], [9.337543, 5.704067, 14.017585], [2.453071, 8.904697, 12.741749], [0.839006, 6.778692, 11.835951], [0.859121, 9.954817, 10.729345], [9.077773, 7.864567, 9.713476], [0.824808, 5.72808, 8.682387], [0.838055, 8.906016, 7.577904], [9.130309, 6.788811, 6.682676], [2.255374, 10.003607, 5.39595]]}, "relaxed_by_dft_angstrom": {"symbols": ["Ta", "Ta", "Ta", "Ta", "Ta", "Ta", "Ta", "Ta", "Ta", "Ta", "Ta", "Ta", "Ta", "Ta", "Ta", "Ta", "Ta", "Ta", "Ta", "Ta", "Ta", "Ta", "Ta", "Ta", "Ta", "Ta", "Ta", "Ta", "Ta", "Ta", "Ta", "Ta", "Ta", "Ta", "Ta", "Ta", "Ta", "Ta", "Ta", "Ta", "Ta", "Ta", "Ta", "Ta", "Ta", "Ta", "Ta", "Ta", "Ta", "Ta", "Ta", "Ta", "Ta", "Ta", "Ta", "Ta", "Ta", "Ta", "Ta", "Ta", "Ta", "Ta", "Ta", "Ta", "Ta", "Ta", "W", "Ta", "Ta", "Ta", "Ta", "Ta", "Ta", "Ta", "Ta", "Ta", "Ta", "Ta", "Ta", "Ta", "Ta", "Ta", "Ta", "Ta", "Ta", "Ta", "Ta", "Ta", "Ta", "Ta", "Ta", "Ta", "Ta", "Ta", "Ta", "Ta", "Ta", "Ta", "Ta", "Ta", "Ta", "Ta", "Ta", "Ta", "Ta", "Ta", "Ta", "Ta"], "cell": [[9.9156, 0.0, 0.0], [0.0, 10.45196, 0.0], [0.0, 0.0, 19.384134]], "positions": [[1.872954, 3.103277, 15.090404], [3.281308, 1.071664, 16.360434], [3.309132, 4.176012, 17.267588], [1.676004, 2.130225, 18.372312], [9.923617, 0.011895, 19.394945], [3.303379, 3.122644, 1.038567], [1.660455, 1.075917, 2.142416], [1.691052, 4.178931, 3.040947], [3.087448, 2.15897, 4.326303], [1.016994, 0.493829, 14.006091], [4.114518, 3.668325, 12.713785], [2.493513, 1.550658, 11.841361], [2.493848, 4.736482, 10.727878], [0.831454, 2.620534, 9.70235], [2.478341, 0.505531, 8.679755], [2.480271, 3.688419, 7.572386], [0.856305, 1.562016, 6.691662], [3.917594, 4.770605, 5.395804], [3.60219, 8.288163, 15.068425], [4.944515, 6.28491, 16.386253], [4.964627, 9.406629, 17.265082], [3.319899, 7.355493, 18.371803], [1.658743, 5.240829, 19.397187], [4.95634, 8.349205, 1.040618], [3.306909, 6.304995, 2.146315], [3.341069, 9.406226, 3.03906], [4.733795, 7.390819, 4.327023], [2.742151, 5.689835, 14.01602], [5.801804, 8.911479, 12.68748], [4.134072, 6.793921, 11.829189], [4.130811, 9.961223, 10.729489], [2.484375, 7.846066, 9.706499], [4.130743, 5.735722, 8.682829], [4.134501, 8.91356, 7.576591], [2.512922, 6.787229, 6.682773], [5.544452, 10.014106, 5.388669], [5.180294, 3.08813, 15.080368], [6.586302, 1.07751, 16.370653], [6.632052, 4.168412, 17.257465], [4.972796, 2.12937, 18.365782], [3.313645, 0.010804, 19.392718], [6.610784, 3.122879, 1.037922], [4.965281, 1.073409, 2.142476], [4.993097, 4.185291, 3.031016], [6.366185, 2.17339, 4.332042], [4.421609, 0.450067, 14.023521], [7.402471, 3.670505, 12.742452], [5.825479, 1.52147, 11.814123], [5.801313, 4.737723, 10.734272], [4.140352, 2.617064, 9.707204], [5.808246, 0.491987, 8.706392], [5.789791, 3.683732, 7.576006], [4.164512, 1.566612, 6.692266], [7.20475, 4.77893, 5.39463], [6.828661, 8.325379, 15.081562], [8.238922, 6.305924, 16.362347], [8.269896, 9.401133, 17.261493], [6.631636, 7.355523, 18.369472], [4.96669, 5.238812, 19.395512], [8.260714, 8.347631, 1.03666], [6.618286, 6.302789, 2.141795], [6.647961, 9.404978, 3.039467], [8.046689, 7.383689, 4.320478], [5.985089, 5.711676, 14.006542], [9.039668, 8.920827, 12.691231], [7.452318, 6.758495, 11.846901], [7.45402, 9.953009, 10.725356], [5.810891, 7.872614, 9.710591], [7.43277, 5.738573, 8.684764], [7.437492, 8.90828, 7.554547], [5.813093, 6.790743, 6.687015], [8.880479, 9.995561, 5.397283], [8.554414, 3.053584, 15.07122], [9.910538, 1.062738, 16.390794], [9.920762, 4.184231, 17.265677], [8.277391, 2.129481, 18.374573], [6.617788, 0.01431, 19.396765], [9.914624, 3.12292, 1.042017], [8.265779, 1.079086, 2.147175], [8.300018, 4.180805, 3.041894], [9.696349, 2.161746, 4.328848], [7.710693, 0.468315, 14.033846], [0.803174, 3.661662, 12.718281], [9.064281, 1.532585, 11.804361], [9.102496, 4.735782, 10.73511], [7.444418, 2.643005, 9.693987], [9.06399, 0.494427, 8.706048], [9.090982, 3.687093, 7.57479], [7.475062, 1.559662, 6.681118], [0.588267, 4.785693, 5.391341], [0.231278, 8.311141, 15.061512], [1.632397, 6.303017, 16.361754], [1.671433, 9.391674, 17.251974], [0.017122, 7.355917, 18.363446], [8.271621, 5.238744, 19.39366], [1.652033, 8.348629, 1.03657], [9.924247, 6.29936, 2.142157], [0.032271, 9.41026, 3.030635], [1.412318, 7.400095, 4.330613], [9.362459, 5.669869, 14.029516], [2.450589, 8.916017, 12.747522], [0.836404, 6.785542, 11.837519], [0.859952, 9.96345, 10.735079], [9.072215, 7.874285, 9.717791], [0.819565, 5.736926, 8.684602], [0.835357, 8.912624, 7.582816], [9.121935, 6.798544, 6.686139], [2.248434, 10.008666, 5.393822]]}}, {"cell": "Σ5(310) tilt boundary with one W", "site": "in place of one Ta, 0.1 Å from site 2, 13 neighbours at 2.62–3.41 Å and the next at 4.52", "energy_from_the_grain_eV": 0.057, "k_mesh": [3, 3, 2], "energy_eV": -1074419.2874716194, "stress_GPa": [[4.2786, -0.5025, -0.1008], [-0.5025, 2.423, 0.0802], [-0.1008, 0.0802, -0.0323]], "total_site_moment_bohr_magnetons": 0.0, "start_made_by": "relaxation in the learned potential PET-OMat", "start_angstrom": {"symbols": ["Ta", "Ta", "Ta", "Ta", "Ta", "Ta", "Ta", "Ta", "Ta", "Ta", "Ta", "Ta", "Ta", "Ta", "Ta", "Ta", "W", "Ta", "Ta", "Ta", "Ta", "Ta", "Ta", "Ta", "Ta", "Ta", "Ta", "Ta", "Ta", "Ta", "Ta", "Ta", "Ta", "Ta", "Ta", "Ta", "Ta", "Ta", "Ta", "Ta", "Ta", "Ta", "Ta", "Ta", "Ta", "Ta", "Ta", "Ta", "Ta", "Ta", "Ta", "Ta", "Ta", "Ta", "Ta", "Ta", "Ta", "Ta", "Ta", "Ta", "Ta", "Ta", "Ta", "Ta", "Ta", "Ta", "Ta", "Ta", "Ta", "Ta", "Ta", "Ta", "Ta", "Ta", "Ta", "Ta", "Ta", "Ta", "Ta", "Ta", "Ta", "Ta", "Ta", "Ta", "Ta", "Ta", "Ta", "Ta", "Ta", "Ta", "Ta", "Ta", "Ta", "Ta", "Ta", "Ta", "Ta", "Ta", "Ta", "Ta", "Ta", "Ta", "Ta", "Ta", "Ta", "Ta", "Ta", "Ta"], "cell": [[9.9156, 0.0, 0.0], [0.0, 10.45196, 0.0], [0.0, 0.0, 19.384134]], "positions": [[1.890107, 3.087122, 15.079781], [3.282238, 1.073421, 16.371468], [3.310873, 4.178399, 17.263066], [1.663488, 2.132795, 18.37108], [9.916308, 0.017889, 19.397057], [3.297559, 3.131998, 1.030319], [1.668328, 1.078428, 2.153464], [1.67395, 4.210795, 3.00273], [2.951502, 2.265766, 4.387127], [1.073756, 0.463172, 14.017949], [4.112407, 3.672822, 12.720807], [2.496646, 1.544787, 11.829744], [2.502512, 4.72755, 10.72023], [0.838531, 2.616886, 9.724274], [2.468252, 0.51121, 8.6467], [2.48863, 3.642185, 7.546013], [0.850002, 1.569815, 6.71828], [3.966357, 4.774836, 5.414415], [3.539463, 8.316038, 15.08625], [4.935936, 6.300259, 16.371456], [4.960845, 9.406118, 17.269451], [3.317463, 7.363005, 18.375083], [1.654179, 5.249365, 19.399546], [4.93969, 8.35933, 1.051112], [3.301922, 6.329853, 2.150253], [3.343479, 9.403609, 3.082408], [4.812291, 7.367075, 4.300543], [2.724094, 5.696303, 14.017797], [5.761408, 8.895193, 12.724406], [4.144241, 6.773645, 11.825104], [4.151965, 9.954341, 10.721097], [2.49234, 7.843251, 9.695269], [4.128104, 5.718812, 8.667205], [4.123303, 8.915157, 7.551636], [2.525296, 6.775062, 6.65571], [5.659462, 9.954978, 5.429735], [5.197132, 3.085139, 15.080777], [6.585468, 1.071117, 16.372619], [6.614787, 4.179224, 17.262254], [4.968122, 2.132285, 18.372199], [3.306162, 0.020771, 19.405239], [6.605209, 3.125049, 1.041802], [4.930889, 1.092316, 2.163973], [4.984868, 4.195158, 3.023251], [6.362839, 2.19291, 4.336668], [4.374806, 0.468151, 14.014908], [7.416192, 3.669163, 12.72344], [5.795062, 1.546958, 11.828067], [5.804911, 4.725431, 10.72468], [4.140666, 2.609924, 9.696177], [5.782505, 0.491706, 8.663813], [5.805651, 3.660084, 7.56686], [4.188831, 1.53717, 6.639516], [7.196688, 4.790844, 5.387327], [6.843595, 8.312497, 15.085439], [8.241302, 6.299123, 16.366643], [8.267866, 9.403795, 17.262748], [6.622238, 7.359419, 18.366551], [4.960261, 5.244516, 19.394543], [8.253314, 8.354808, 1.027498], [6.62703, 6.301665, 2.133648], [6.640019, 9.431433, 3.018855], [8.011275, 7.419733, 4.336147], [6.030497, 5.690827, 14.017797], [9.068245, 8.894041, 12.727983], [7.450603, 6.771527, 11.832674], [7.455743, 9.951923, 10.730763], [5.79256, 7.837553, 9.703981], [7.448351, 5.70917, 8.678844], [7.462254, 8.889022, 7.587685], [5.826427, 6.790507, 6.696802], [8.938786, 9.976893, 5.435757], [8.502192, 3.082387, 15.082317], [9.893646, 1.071582, 16.372044], [9.919595, 4.180348, 17.26178], [8.27247, 2.132927, 18.369536], [6.607722, 0.020208, 19.403521], [9.899438, 3.124992, 1.034308], [8.252798, 1.0967, 2.142961], [8.30818, 4.173742, 3.04497], [9.74343, 2.147286, 4.372311], [7.676345, 0.465399, 14.015663], [0.808793, 3.667897, 12.716175], [9.099434, 1.543865, 11.834411], [9.107142, 4.725416, 10.725211], [7.451342, 2.606341, 9.698008], [9.103574, 0.495778, 8.667262], [9.120151, 3.642576, 7.550717], [7.474569, 1.54264, 6.667152], [0.657284, 4.768624, 5.391946], [0.245769, 8.306763, 15.082212], [1.632471, 6.298808, 16.37474], [1.657373, 9.406327, 17.266876], [0.012184, 7.361382, 18.369375], [8.265014, 5.24356, 19.39598], [1.655446, 8.362675, 1.050245], [9.907245, 6.319558, 2.147146], [0.011685, 9.435448, 3.02022], [1.36689, 7.467947, 4.348087], [9.346445, 5.685139, 14.020593], [2.460111, 8.896039, 12.720935], [0.839775, 6.773262, 11.827988], [0.844062, 9.954232, 10.728031], [9.101274, 7.832744, 9.708926], [0.836836, 5.708093, 8.664071], [0.848463, 8.872619, 7.579889], [9.131871, 6.760483, 6.672975], [2.149843, 10.124223, 5.400599]]}, "relaxed_by_dft_angstrom": {"symbols": ["Ta", "Ta", "Ta", "Ta", "Ta", "Ta", "Ta", "Ta", "Ta", "Ta", "Ta", "Ta", "Ta", "Ta", "Ta", "Ta", "W", "Ta", "Ta", "Ta", "Ta", "Ta", "Ta", "Ta", "Ta", "Ta", "Ta", "Ta", "Ta", "Ta", "Ta", "Ta", "Ta", "Ta", "Ta", "Ta", "Ta", "Ta", "Ta", "Ta", "Ta", "Ta", "Ta", "Ta", "Ta", "Ta", "Ta", "Ta", "Ta", "Ta", "Ta", "Ta", "Ta", "Ta", "Ta", "Ta", "Ta", "Ta", "Ta", "Ta", "Ta", "Ta", "Ta", "Ta", "Ta", "Ta", "Ta", "Ta", "Ta", "Ta", "Ta", "Ta", "Ta", "Ta", "Ta", "Ta", "Ta", "Ta", "Ta", "Ta", "Ta", "Ta", "Ta", "Ta", "Ta", "Ta", "Ta", "Ta", "Ta", "Ta", "Ta", "Ta", "Ta", "Ta", "Ta", "Ta", "Ta", "Ta", "Ta", "Ta", "Ta", "Ta", "Ta", "Ta", "Ta", "Ta", "Ta", "Ta"], "cell": [[9.9156, 0.0, 0.0], [0.0, 10.45196, 0.0], [0.0, 0.0, 19.384134]], "positions": [[1.767078, 3.153257, 15.120432], [3.252869, 1.08602, 16.316202], [3.320895, 4.16237, 17.254493], [1.678363, 2.132272, 18.358887], [9.924744, 0.009176, 19.394137], [3.297941, 3.123091, 1.021268], [1.685375, 1.054299, 2.136337], [1.66294, 4.20742, 2.988541], [2.937487, 2.240612, 4.36109], [0.985879, 0.495889, 14.004111], [4.093513, 3.685306, 12.749336], [2.518453, 1.534807, 11.854083], [2.511096, 4.732891, 10.723222], [0.840493, 2.621023, 9.723426], [2.475956, 0.515856, 8.641749], [2.50324, 3.634682, 7.567888], [0.845653, 1.598242, 6.726528], [4.015514, 4.722446, 5.444999], [3.585427, 8.298313, 15.089678], [4.942531, 6.291448, 16.403626], [4.92879, 9.428536, 17.290716], [3.316736, 7.360678, 18.393464], [1.65025, 5.249965, 19.404783], [4.928903, 8.350455, 1.063347], [3.29813, 6.325328, 2.158382], [3.368034, 9.392378, 3.128218], [4.893384, 7.304938, 4.277184], [2.648428, 5.747354, 13.978091], [5.779153, 8.874408, 12.684755], [4.118029, 6.791623, 11.810119], [4.140655, 9.96237, 10.713837], [2.492325, 7.852417, 9.686431], [4.123151, 5.719146, 8.66687], [4.110687, 8.93116, 7.531125], [2.54402, 6.778421, 6.641177], [5.729611, 9.932032, 5.434072], [5.267813, 3.042194, 15.067548], [6.604804, 1.044202, 16.388586], [6.630288, 4.175891, 17.260294], [4.957824, 2.129853, 18.359285], [3.307552, 0.018595, 19.406105], [6.60952, 3.121054, 1.054361], [4.919943, 1.089151, 2.168952], [4.966599, 4.202907, 3.018276], [6.338301, 2.206064, 4.345681], [4.481894, 0.4163, 14.018133], [7.407475, 3.687013, 12.748169], [5.780953, 1.576552, 11.809875], [5.802093, 4.736951, 10.740167], [4.143483, 2.609533, 9.697649], [5.778301, 0.492285, 8.649148], [5.811387, 3.652119, 7.583462], [4.205289, 1.53979, 6.615295], [7.107368, 4.835432, 5.378117], [6.727165, 8.375673, 15.115297], [8.212634, 6.314259, 16.316091], [8.279254, 9.387936, 17.254997], [6.635262, 7.360909, 18.355829], [4.96583, 5.234612, 19.391121], [8.258588, 8.351143, 1.020135], [6.648912, 6.272893, 2.115344], [6.629824, 9.426147, 2.990911], [7.978083, 7.431483, 4.320034], [5.943281, 5.721822, 14.001998], [9.049199, 8.905941, 12.751399], [7.474033, 6.757925, 11.853263], [7.468165, 9.961249, 10.726879], [5.79508, 7.841005, 9.702393], [7.460526, 5.714609, 8.675817], [7.487555, 8.8831, 7.600083], [5.813454, 6.816727, 6.720053], [8.969177, 9.957585, 5.4682], [8.539473, 3.070791, 15.092231], [9.899167, 1.063984, 16.404654], [9.88752, 4.203574, 17.286284], [8.270834, 2.131497, 18.387664], [6.601508, 0.019959, 19.406756], [9.890248, 3.120476, 1.048963], [8.246947, 1.09743, 2.147592], [8.335717, 4.164554, 3.088608], [9.801107, 2.09506, 4.343158], [7.600592, 0.517407, 13.973404], [0.826458, 3.648012, 12.689414], [9.076373, 1.562678, 11.817444], [9.103387, 4.730457, 10.723311], [7.449397, 2.619743, 9.692779], [9.10158, 0.505877, 8.665072], [9.108093, 3.658934, 7.534288], [7.479501, 1.546631, 6.662221], [0.724958, 4.740135, 5.409366], [0.31313, 8.269978, 15.067437], [1.647717, 6.275258, 16.3918], [1.675867, 9.404266, 17.265039], [0.004839, 7.362119, 18.361132], [8.264557, 5.24241, 19.39571], [1.662102, 8.356106, 1.067039], [9.89525, 6.319783, 2.149732], [0.002525, 9.449732, 3.024914], [1.34204, 7.459567, 4.345508], [9.442919, 5.642796, 14.023344], [2.450028, 8.91549, 12.747185], [0.827905, 6.802803, 11.811955], [0.844827, 9.964528, 10.73975], [9.105113, 7.832159, 9.709699], [0.833032, 5.711724, 8.647487], [0.852958, 8.864115, 7.594617], [9.144945, 6.762523, 6.642148], [2.093687, 10.127042, 5.416422]]}}, {"cell": "Σ5(310) tilt boundary with one W", "site": "in place of one Ta, 0.1 Å from site 3, 14 neighbours at 2.75–3.69 Å and the next at 4.53", "energy_from_the_grain_eV": 0.079, "k_mesh": [3, 3, 2], "energy_eV": -1074419.2659066946, "stress_GPa": [[4.172, -0.4147, -0.1702], [-0.4147, 2.4156, 0.0422], [-0.1702, 0.0422, -0.0473]], "total_site_moment_bohr_magnetons": 0.0, "start_made_by": "relaxation in the learned potential PET-OMat", "start_angstrom": {"symbols": ["Ta", "Ta", "Ta", "Ta", "Ta", "Ta", "Ta", "Ta", "Ta", "Ta", "Ta", "Ta", "Ta", "Ta", "Ta", "Ta", "Ta", "Ta", "Ta", "Ta", "Ta", "Ta", "Ta", "Ta", "Ta", "Ta", "Ta", "Ta", "Ta", "Ta", "Ta", "Ta", "Ta", "Ta", "Ta", "Ta", "Ta", "Ta", "Ta", "Ta", "Ta", "Ta", "Ta", "Ta", "Ta", "Ta", "Ta", "Ta", "Ta", "Ta", "Ta", "Ta", "Ta", "Ta", "Ta", "Ta", "Ta", "Ta", "Ta", "Ta", "Ta", "Ta", "Ta", "Ta", "Ta", "W", "Ta", "Ta", "Ta", "Ta", "Ta", "Ta", "Ta", "Ta", "Ta", "Ta", "Ta", "Ta", "Ta", "Ta", "Ta", "Ta", "Ta", "Ta", "Ta", "Ta", "Ta", "Ta", "Ta", "Ta", "Ta", "Ta", "Ta", "Ta", "Ta", "Ta", "Ta", "Ta", "Ta", "Ta", "Ta", "Ta", "Ta", "Ta", "Ta", "Ta", "Ta", "Ta"], "cell": [[9.9156, 0.0, 0.0], [0.0, 10.45196, 0.0], [0.0, 0.0, 19.384134]], "positions": [[1.973236, 3.020768, 15.060759], [3.295468, 1.048775, 16.381488], [3.308261, 4.181432, 17.257211], [1.670813, 2.123279, 18.370173], [9.92225, 0.011413, 19.397926], [3.302765, 3.12148, 1.037137], [1.656038, 1.077531, 2.143278], [1.685676, 4.182331, 3.033978], [3.074984, 2.171038, 4.33216], [1.04798, 0.457067, 14.012236], [4.136092, 3.670947, 12.707107], [2.480434, 1.563316, 11.848807], [2.486487, 4.730773, 10.741747], [0.835663, 2.621765, 9.715297], [2.480472, 0.503494, 8.686365], [2.489502, 3.684345, 7.582017], [0.867538, 1.563199, 6.686569], [3.908456, 4.778197, 5.398389], [3.576442, 8.270588, 15.072685], [4.948049, 6.283402, 16.374504], [4.969794, 9.396347, 17.265186], [3.314551, 7.347186, 18.357945], [1.659427, 5.23539, 19.389478], [4.953901, 8.345843, 1.037034], [3.307731, 6.301743, 2.141276], [3.336009, 9.409179, 3.029872], [4.717982, 7.403464, 4.330579], [2.790391, 5.639295, 14.031278], [5.795365, 8.87615, 12.715559], [4.121844, 6.790301, 11.832177], [4.147413, 9.962448, 10.738828], [2.4868, 7.845635, 9.708339], [4.13269, 5.732234, 8.680932], [4.1432, 8.910307, 7.577744], [2.518608, 6.792694, 6.684959], [5.556501, 10.007863, 5.393498], [5.185503, 3.100752, 15.080003], [6.588577, 1.078137, 16.365348], [6.623246, 4.170281, 17.266945], [4.978398, 2.129009, 18.370472], [3.310501, 0.007219, 19.394545], [6.607877, 3.121558, 1.039874], [4.962006, 1.077288, 2.145683], [4.990311, 4.183189, 3.035491], [6.382298, 2.17359, 4.330797], [4.371409, 0.459579, 14.013487], [7.407541, 3.661145, 12.737165], [5.801046, 1.549105, 11.836977], [5.826071, 4.768187, 10.735148], [4.140071, 2.621694, 9.710218], [5.784633, 0.503631, 8.680966], [5.793346, 3.686292, 7.578406], [4.171148, 1.565181, 6.688348], [7.225722, 4.77394, 5.401599], [6.856214, 8.31349, 15.096353], [8.252506, 6.282503, 16.379762], [8.262546, 9.407993, 17.273482], [6.623259, 7.354096, 18.373856], [4.962401, 5.237528, 19.397409], [8.258606, 8.346972, 1.038687], [6.612749, 6.303893, 2.145297], [6.643062, 9.4084, 3.035981], [8.031559, 7.397825, 4.330567], [6.019839, 5.748118, 13.95328], [9.035418, 8.859862, 12.700211], [7.437541, 6.800162, 11.793747], [7.454149, 9.981809, 10.717138], [5.809698, 7.841723, 9.714963], [7.438692, 5.725914, 8.662167], [7.44634, 8.911096, 7.572073], [5.822449, 6.79099, 6.676429], [8.870854, 10.00389, 5.394437], [8.509696, 3.106744, 15.081863], [9.895143, 1.072051, 16.370397], [9.941723, 4.163022, 17.258624], [8.279357, 2.129738, 18.368615], [6.616333, 0.012726, 19.399377], [9.913293, 3.122281, 1.036036], [8.267771, 1.076973, 2.145705], [8.297698, 4.183643, 3.033607], [9.686026, 2.171326, 4.331195], [7.703583, 0.46092, 14.023777], [0.79375, 3.704814, 12.770073], [9.108172, 1.565832, 11.842372], [9.09295, 4.762443, 10.757141], [7.450272, 2.626709, 9.711253], [9.093569, 0.504591, 8.681753], [9.103777, 3.684606, 7.584214], [7.478721, 1.565505, 6.685598], [0.612334, 4.771554, 5.402483], [0.174995, 8.339561, 15.097667], [1.615817, 6.299226, 16.338449], [1.661317, 9.388027, 17.256963], [0.022547, 7.34967, 18.360206], [8.27006, 5.237707, 19.394474], [1.648713, 8.344669, 1.031752], [9.91942, 6.302714, 2.140121], [0.032786, 9.4061, 3.03207], [1.422638, 7.393432, 4.32891], [9.172016, 5.785066, 13.925393], [2.45885, 8.909882, 12.740622], [0.864877, 6.773267, 11.847796], [0.847837, 9.96022, 10.736205], [9.080166, 7.835515, 9.723907], [0.826328, 5.730863, 8.687802], [0.837272, 8.91106, 7.58131], [9.134154, 6.791752, 6.681676], [2.258676, 9.999646, 5.394384]]}, "relaxed_by_dft_angstrom": {"symbols": ["Ta", "Ta", "Ta", "Ta", "Ta", "Ta", "Ta", "Ta", "Ta", "Ta", "Ta", "Ta", "Ta", "Ta", "Ta", "Ta", "Ta", "Ta", "Ta", "Ta", "Ta", "Ta", "Ta", "Ta", "Ta", "Ta", "Ta", "Ta", "Ta", "Ta", "Ta", "Ta", "Ta", "Ta", "Ta", "Ta", "Ta", "Ta", "Ta", "Ta", "Ta", "Ta", "Ta", "Ta", "Ta", "Ta", "Ta", "Ta", "Ta", "Ta", "Ta", "Ta", "Ta", "Ta", "Ta", "Ta", "Ta", "Ta", "Ta", "Ta", "Ta", "Ta", "Ta", "Ta", "Ta", "W", "Ta", "Ta", "Ta", "Ta", "Ta", "Ta", "Ta", "Ta", "Ta", "Ta", "Ta", "Ta", "Ta", "Ta", "Ta", "Ta", "Ta", "Ta", "Ta", "Ta", "Ta", "Ta", "Ta", "Ta", "Ta", "Ta", "Ta", "Ta", "Ta", "Ta", "Ta", "Ta", "Ta", "Ta", "Ta", "Ta", "Ta", "Ta", "Ta", "Ta", "Ta", "Ta"], "cell": [[9.9156, 0.0, 0.0], [0.0, 10.45196, 0.0], [0.0, 0.0, 19.384134]], "positions": [[2.031449, 3.008764, 15.068952], [3.333194, 1.04929, 16.414117], [3.30174, 4.209738, 17.280622], [1.695569, 2.134473, 18.385441], [9.942948, 0.024159, 19.400903], [3.310597, 3.124643, 1.055007], [1.659794, 1.098286, 2.160456], [1.735611, 4.164349, 3.102604], [3.245204, 2.089567, 4.28501], [0.923321, 0.528167, 13.948169], [4.127389, 3.628726, 12.680621], [2.429226, 1.572535, 11.828417], [2.451993, 4.729373, 10.747546], [0.811747, 2.631401, 9.709749], [2.444241, 0.499455, 8.686097], [2.442703, 3.702041, 7.561671], [0.877939, 1.554949, 6.647993], [3.959848, 4.761894, 5.400823], [3.682414, 8.228604, 15.060635], [4.997524, 6.255768, 16.401104], [5.005315, 9.396784, 17.273159], [3.325587, 7.355271, 18.343959], [1.68289, 5.238481, 19.387751], [4.985524, 8.34782, 1.049276], [3.314116, 6.296467, 2.137059], [3.333735, 9.443625, 3.012762], [4.629536, 7.445629, 4.34212], [2.891795, 5.603312, 14.029983], [5.76992, 8.874782, 12.745018], [4.080215, 6.817029, 11.814791], [4.12293, 9.95571, 10.762718], [2.464056, 7.837654, 9.716954], [4.115502, 5.723947, 8.666925], [4.142918, 8.878722, 7.601653], [2.506768, 6.785704, 6.672192], [5.437382, 10.059467, 5.39334], [5.101248, 3.155251, 15.105634], [6.576482, 1.094491, 16.323161], [6.666873, 4.162735, 17.25356], [5.014678, 2.139931, 18.359], [3.3367, 0.00903, 19.39094], [6.631847, 3.125877, 1.023745], [5.022059, 1.051605, 2.117882], [5.010851, 4.190076, 3.013667], [6.383972, 2.160139, 4.307147], [4.263842, 0.474085, 13.981463], [7.362848, 3.653909, 12.762502], [5.79613, 1.525418, 11.84959], [5.807518, 4.768175, 10.736666], [4.115244, 2.622803, 9.710365], [5.770525, 0.498071, 8.688515], [5.792703, 3.678437, 7.589122], [4.13221, 1.588868, 6.734904], [7.304265, 4.715616, 5.439068], [6.888029, 8.29689, 15.114661], [8.292816, 6.284131, 16.414873], [8.254241, 9.439195, 17.297238], [6.651164, 7.362349, 18.387926], [4.983693, 5.247983, 19.400155], [8.270146, 8.347192, 1.057179], [6.616784, 6.323058, 2.158832], [6.689307, 9.391037, 3.103023], [8.188988, 7.324287, 4.286131], [5.918277, 5.784978, 13.906887], [9.025398, 8.829545, 12.669806], [7.387565, 6.811565, 11.773395], [7.424743, 9.982011, 10.714011], [5.790881, 7.840113, 9.714132], [7.406082, 5.716968, 8.655215], [7.401188, 8.928455, 7.549651], [5.834062, 6.779773, 6.641602], [8.912191, 9.99072, 5.395808], [8.585601, 3.050808, 15.06013], [9.939196, 1.049517, 16.392707], [9.983754, 4.165336, 17.2478], [8.296073, 2.138449, 18.355373], [6.641554, 0.015395, 19.400558], [9.948978, 3.1271, 1.050966], [8.277774, 1.070709, 2.141781], [8.291738, 4.219647, 3.014094], [9.594885, 2.217991, 4.339342], [7.788301, 0.41033, 14.020816], [0.752115, 3.712219, 12.812255], [9.070711, 1.592137, 11.818173], [9.071535, 4.767357, 10.780031], [7.428543, 2.619437, 9.714141], [9.079797, 0.501524, 8.662622], [9.102025, 3.656191, 7.599438], [7.464098, 1.557039, 6.672652], [0.4905, 4.82876, 5.397931], [0.058975, 8.409336, 15.133927], [1.612026, 6.319237, 16.28692], [1.695811, 9.382494, 17.24124], [0.061926, 7.363986, 18.344266], [8.301334, 5.238173, 19.387181], [1.669797, 8.351699, 1.01723], [9.980586, 6.275707, 2.113202], [0.05232, 9.413184, 3.015024], [1.421911, 7.38374, 4.30811], [9.030853, 5.819515, 13.891667], [2.408062, 8.905139, 12.785579], [0.857651, 6.758586, 11.879581], [0.834369, 9.958478, 10.7394], [9.055227, 7.835279, 9.722651], [0.813977, 5.72749, 8.696823], [0.836885, 8.903537, 7.597199], [9.097879, 6.816813, 6.724115], [2.344081, 9.93743, 5.437646]]}}, {"cell": "clean Σ5(210) tilt boundary", "k_mesh": [3, 5, 2], "energy_eV": -835308.8032134116, "stress_GPa": [[0.7953, 0.0157, -0.1755], [0.0157, 1.0416, 0.3076], [-0.1755, 0.3076, 0.9779]], "total_site_moment_bohr_magnetons": 0.0, "start_made_by": "relaxation in the learned potential PET-OMat", "start_angstrom": {"symbols": ["Ta", "Ta", "Ta", "Ta", "Ta", "Ta", "Ta", "Ta", "Ta", "Ta", "Ta", "Ta", "Ta", "Ta", "Ta", "Ta", "Ta", "Ta", "Ta", "Ta", "Ta", "Ta", "Ta", "Ta", "Ta", "Ta", "Ta", "Ta", "Ta", "Ta", "Ta", "Ta", "Ta", "Ta", "Ta", "Ta", "Ta", "Ta", "Ta", "Ta", "Ta", "Ta", "Ta", "Ta", "Ta", "Ta", "Ta", "Ta", "Ta", "Ta", "Ta", "Ta", "Ta", "Ta", "Ta", "Ta", "Ta", "Ta", "Ta", "Ta", "Ta", "Ta", "Ta", "Ta", "Ta", "Ta", "Ta", "Ta", "Ta", "Ta", "Ta", "Ta", "Ta", "Ta", "Ta", "Ta", "Ta", "Ta", "Ta", "Ta", "Ta", "Ta", "Ta", "Ta"], "cell": [[9.9156, 0.0, 0.0], [0.0, 7.390652, -0.0], [-0.110173, -1.354953, 21.16825]], "positions": [[2.331821, 5.720113, 16.46456], [0.707757, 3.437848, 17.27122], [2.367544, 1.198331, 17.72173], [0.707716, -0.966713, 18.577754], [2.358245, 4.180233, 19.387665], [0.709623, 1.94522, 20.054784], [2.362654, -0.242961, 20.779695], [0.817582, 6.259807, 0.418793], [2.470614, 4.071626, 1.143704], [0.821991, 1.836613, 1.810823], [2.47252, 6.983559, 2.620734], [0.812692, 4.818515, 3.476759], [2.47248, 2.578999, 3.927269], [0.848415, 0.296733, 4.733928], [2.388651, 2.924441, 15.149951], [0.732901, 0.554519, 15.19056], [2.448808, 5.698879, 13.828199], [0.764346, 3.420771, 13.027837], [2.407358, 1.151519, 12.613244], [0.765947, 6.351472, 11.695096], [2.420421, 4.150055, 10.894097], [0.759815, 1.866792, 10.304392], [2.41429, -0.334626, 9.503392], [0.772878, 4.865328, 8.585244], [2.41589, 2.596075, 8.170651], [0.731429, 0.317967, 7.370289], [2.447335, 5.462327, 6.007928], [0.791585, 3.092405, 6.048538], [5.637021, 5.720113, 16.46456], [4.012957, 3.437848, 17.27122], [5.672744, 1.198331, 17.72173], [4.012916, -0.966713, 18.577754], [5.663445, 4.180233, 19.387665], [4.014823, 1.94522, 20.054784], [5.667854, -0.242961, 20.779695], [4.122782, 6.259807, 0.418793], [5.775814, 4.071626, 1.143704], [4.127191, 1.836613, 1.810823], [5.77772, 6.983559, 2.620734], [4.117892, 4.818515, 3.476759], [5.77768, 2.578999, 3.927269], [4.153615, 0.296733, 4.733928], [5.693851, 2.924441, 15.149951], [4.038101, 0.554519, 15.19056], [5.754008, 5.698879, 13.828199], [4.069546, 3.420771, 13.027837], [5.712558, 1.151519, 12.613244], [4.071147, 6.351472, 11.695096], [5.725621, 4.150055, 10.894097], [4.065015, 1.866792, 10.304392], [5.71949, -0.334626, 9.503392], [4.078078, 4.865328, 8.585244], [5.72109, 2.596075, 8.170651], [4.036629, 0.317967, 7.370289], [5.752535, 5.462327, 6.007928], [4.096785, 3.092405, 6.048538], [8.942221, 5.720113, 16.46456], [7.318157, 3.437848, 17.27122], [8.977944, 1.198331, 17.72173], [7.318116, -0.966713, 18.577754], [8.968645, 4.180233, 19.387665], [7.320023, 1.94522, 20.054784], [8.973054, -0.242961, 20.779695], [7.427982, 6.259807, 0.418793], [9.081014, 4.071626, 1.143704], [7.432391, 1.836613, 1.810823], [9.08292, 6.983559, 2.620734], [7.423092, 4.818515, 3.476759], [9.08288, 2.578999, 3.927269], [7.458815, 0.296733, 4.733928], [8.999051, 2.924441, 15.149951], [7.343301, 0.554519, 15.19056], [9.059208, 5.698879, 13.828199], [7.374746, 3.420771, 13.027837], [9.017758, 1.151519, 12.613244], [7.376347, 6.351472, 11.695096], [9.030821, 4.150055, 10.894097], [7.370215, 1.866792, 10.304392], [9.02469, -0.334626, 9.503392], [7.383278, 4.865328, 8.585244], [9.02629, 2.596075, 8.170651], [7.341829, 0.317967, 7.370289], [9.057735, 5.462327, 6.007928], [7.401985, 3.092405, 6.048538]]}, "relaxed_by_dft_angstrom": {"symbols": ["Ta", "Ta", "Ta", "Ta", "Ta", "Ta", "Ta", "Ta", "Ta", "Ta", "Ta", "Ta", "Ta", "Ta", "Ta", "Ta", "Ta", "Ta", "Ta", "Ta", "Ta", "Ta", "Ta", "Ta", "Ta", "Ta", "Ta", "Ta", "Ta", "Ta", "Ta", "Ta", "Ta", "Ta", "Ta", "Ta", "Ta", "Ta", "Ta", "Ta", "Ta", "Ta", "Ta", "Ta", "Ta", "Ta", "Ta", "Ta", "Ta", "Ta", "Ta", "Ta", "Ta", "Ta", "Ta", "Ta", "Ta", "Ta", "Ta", "Ta", "Ta", "Ta", "Ta", "Ta", "Ta", "Ta", "Ta", "Ta", "Ta", "Ta", "Ta", "Ta", "Ta", "Ta", "Ta", "Ta", "Ta", "Ta", "Ta", "Ta", "Ta", "Ta", "Ta", "Ta"], "cell": [[9.9156, 0.0, 0.0], [0.0, 7.390652, 0.0], [-0.110173, -1.354953, 21.16825]], "positions": [[2.364726, 5.75536, 16.463257], [0.719216, 3.47511, 17.212908], [2.372584, 1.212873, 17.732911], [0.716067, -0.950375, 18.573926], [2.365039, 4.183487, 19.363281], [0.711628, 1.952813, 20.061091], [2.363083, -0.239271, 20.784407], [0.817154, 6.256117, 0.414081], [2.468608, 4.064034, 1.137398], [0.815198, 1.833359, 1.835207], [2.464169, 6.967221, 2.624562], [0.807653, 4.803973, 3.465577], [2.461021, 2.541736, 3.985581], [0.815511, 0.261486, 4.735232], [2.391079, 2.833322, 15.153283], [0.73687, 0.506057, 15.173899], [2.424393, 5.732761, 13.83112], [0.758031, 3.450797, 13.090516], [2.407962, 1.176406, 12.5863], [0.762352, 6.370511, 11.702015], [2.417459, 4.134384, 10.928939], [0.762777, 1.882463, 10.269549], [2.417885, -0.353665, 9.496474], [0.772275, 4.84044, 8.612188], [2.422205, 2.56605, 8.107973], [0.755844, 0.284086, 7.367368], [2.443366, 5.51079, 6.024589], [0.789157, 3.183525, 6.045205], [5.669926, 5.75536, 16.463257], [4.024416, 3.47511, 17.212908], [5.677784, 1.212873, 17.732911], [4.021267, -0.950375, 18.573926], [5.670239, 4.183487, 19.363281], [4.016828, 1.952813, 20.061091], [5.668283, -0.239271, 20.784407], [4.122354, 6.256117, 0.414081], [5.773808, 4.064034, 1.137398], [4.120398, 1.833359, 1.835207], [5.769369, 6.967221, 2.624562], [4.112853, 4.803973, 3.465577], [5.766221, 2.541736, 3.985581], [4.120711, 0.261486, 4.735232], [5.696279, 2.833322, 15.153283], [4.04207, 0.506057, 15.173899], [5.729593, 5.732761, 13.83112], [4.063231, 3.450797, 13.090516], [5.713162, 1.176406, 12.5863], [4.067552, 6.370511, 11.702015], [5.722659, 4.134384, 10.928939], [4.067977, 1.882463, 10.269549], [5.723085, -0.353665, 9.496474], [4.077475, 4.84044, 8.612188], [5.727405, 2.56605, 8.107973], [4.061044, 0.284086, 7.367368], [5.748566, 5.51079, 6.024589], [4.094357, 3.183525, 6.045205], [8.975126, 5.75536, 16.463257], [7.329616, 3.47511, 17.212908], [8.982984, 1.212873, 17.732911], [7.326467, -0.950375, 18.573926], [8.975439, 4.183487, 19.363281], [7.322028, 1.952813, 20.061091], [8.973483, -0.239271, 20.784407], [7.427554, 6.256117, 0.414081], [9.079008, 4.064034, 1.137398], [7.425598, 1.833359, 1.835207], [9.074569, 6.967221, 2.624562], [7.418053, 4.803973, 3.465577], [9.071421, 2.541736, 3.985581], [7.425911, 0.261486, 4.735232], [9.001479, 2.833322, 15.153283], [7.34727, 0.506057, 15.173899], [9.034793, 5.732761, 13.83112], [7.368431, 3.450797, 13.090516], [9.018362, 1.176406, 12.5863], [7.372752, 6.370511, 11.702015], [9.027859, 4.134384, 10.928939], [7.373177, 1.882463, 10.269549], [9.028285, -0.353665, 9.496474], [7.382675, 4.84044, 8.612188], [9.032605, 2.56605, 8.107973], [7.366244, 0.284086, 7.367368], [9.053766, 5.51079, 6.024589], [7.399557, 3.183525, 6.045205]]}}, {"cell": "Σ5(210) tilt boundary with one W", "site": "in place of one Ta, 0.0 Å from site 4, 8 neighbours at 2.65–2.87 Å and the next at 3.22", "energy_from_the_grain_eV": -0.023, "k_mesh": [3, 5, 2], "energy_eV": -835762.0141579557, "stress_GPa": [[1.1794, 0.0039, -0.1985], [0.0039, 1.2753, 0.3905], [-0.1985, 0.3905, 1.1958]], "total_site_moment_bohr_magnetons": 0.0, "start_made_by": "relaxation in the learned potential PET-OMat", "start_angstrom": {"symbols": ["Ta", "W", "Ta", "Ta", "Ta", "Ta", "Ta", "Ta", "Ta", "Ta", "Ta", "Ta", "Ta", "Ta", "Ta", "Ta", "Ta", "Ta", "Ta", "Ta", "Ta", "Ta", "Ta", "Ta", "Ta", "Ta", "Ta", "Ta", "Ta", "Ta", "Ta", "Ta", "Ta", "Ta", "Ta", "Ta", "Ta", "Ta", "Ta", "Ta", "Ta", "Ta", "Ta", "Ta", "Ta", "Ta", "Ta", "Ta", "Ta", "Ta", "Ta", "Ta", "Ta", "Ta", "Ta", "Ta", "Ta", "Ta", "Ta", "Ta", "Ta", "Ta", "Ta", "Ta", "Ta", "Ta", "Ta", "Ta", "Ta", "Ta", "Ta", "Ta", "Ta", "Ta", "Ta", "Ta", "Ta", "Ta", "Ta", "Ta", "Ta", "Ta", "Ta", "Ta"], "cell": [[9.9156, 0.0, 0.0], [0.0, 7.390652, 0.0], [-0.110173, -1.354953, 21.16825]], "positions": [[2.315422, 5.725625, 16.477731], [0.715896, 3.48483, 17.226296], [2.351174, 1.242842, 17.749461], [0.712723, -0.931017, 18.589998], [2.338811, 4.174456, 19.339705], [0.709238, 1.941441, 20.098547], [2.366209, -0.248012, 20.788388], [0.813607, 6.251122, 0.414081], [2.470072, 4.065735, 1.142497], [0.811949, 1.829476, 1.84021], [2.462375, 6.963876, 2.626796], [0.806917, 4.801026, 3.469045], [2.460061, 2.538288, 3.990553], [0.808302, 0.260864, 4.735372], [2.334642, 2.857809, 15.184996], [0.740002, 0.488961, 15.163779], [2.453374, 5.739778, 13.843097], [0.769073, 3.457038, 13.077186], [2.418271, 1.176307, 12.595332], [0.772631, 6.374521, 11.708134], [2.432885, 4.135794, 10.932839], [0.771455, 1.880819, 10.277163], [2.426428, -0.352795, 9.500345], [0.779299, 4.842008, 8.616747], [2.431557, 2.567238, 8.113885], [0.769975, 0.287199, 7.370285], [2.446967, 5.512252, 6.029316], [0.793354, 3.187087, 6.051662], [5.660919, 5.767194, 16.463066], [4.020492, 3.480347, 17.205428], [5.675216, 1.219175, 17.736017], [4.013327, -0.944799, 18.568991], [5.6655, 4.184606, 19.359578], [4.010326, 1.954297, 20.060313], [5.665059, -0.242327, 20.7819], [4.120579, 6.255198, 0.410573], [5.771355, 4.063628, 1.135864], [4.117828, 1.830436, 1.838732], [5.766283, 6.966242, 2.62527], [4.112623, 4.802, 3.467679], [5.764688, 2.540171, 3.988891], [4.114601, 0.260875, 4.736979], [5.698778, 2.817628, 15.154257], [4.031312, 0.508034, 15.205379], [5.749254, 5.730422, 13.837581], [4.064052, 3.44999, 13.107556], [5.719963, 1.18009, 12.602345], [4.078892, 6.370348, 11.707267], [5.732524, 4.131062, 10.943354], [4.078214, 1.882511, 10.279448], [5.732192, -0.352391, 9.502097], [4.086389, 4.840811, 8.621112], [5.736567, 2.566633, 8.11492], [4.075907, 0.286058, 7.371871], [5.752017, 5.510407, 6.031457], [4.098494, 3.185378, 6.052073], [8.996891, 5.733053, 16.478207], [7.325984, 3.479949, 17.206018], [9.0023, 1.245981, 17.749199], [7.325506, -0.943401, 18.569179], [8.992852, 4.175891, 19.341181], [7.322832, 1.955182, 20.060723], [8.963847, -0.247501, 20.788561], [7.422815, 6.255234, 0.410911], [9.072598, 4.065638, 1.142535], [7.42163, 1.830534, 1.838897], [9.070328, 6.963864, 2.627182], [7.416951, 4.801891, 3.467652], [9.069548, 2.538187, 3.990899], [7.417127, 0.26059, 4.737035], [9.063434, 2.860631, 15.186518], [7.36192, 0.50687, 15.206805], [9.046919, 5.738572, 13.841791], [7.38616, 3.449501, 13.107906], [9.021779, 1.176257, 12.595974], [7.381035, 6.370495, 11.70827], [9.031257, 4.135762, 10.933072], [7.380885, 1.882459, 10.279695], [9.037687, -0.352715, 9.500876], [7.388177, 4.840949, 8.620533], [9.041704, 2.567286, 8.113917], [7.381268, 0.286076, 7.37206], [9.056984, 5.512102, 6.027172], [7.402956, 3.185305, 6.052192]]}, "relaxed_by_dft_angstrom": {"symbols": ["Ta", "W", "Ta", "Ta", "Ta", "Ta", "Ta", "Ta", "Ta", "Ta", "Ta", "Ta", "Ta", "Ta", "Ta", "Ta", "Ta", "Ta", "Ta", "Ta", "Ta", "Ta", "Ta", "Ta", "Ta", "Ta", "Ta", "Ta", "Ta", "Ta", "Ta", "Ta", "Ta", "Ta", "Ta", "Ta", "Ta", "Ta", "Ta", "Ta", "Ta", "Ta", "Ta", "Ta", "Ta", "Ta", "Ta", "Ta", "Ta", "Ta", "Ta", "Ta", "Ta", "Ta", "Ta", "Ta", "Ta", "Ta", "Ta", "Ta", "Ta", "Ta", "Ta", "Ta", "Ta", "Ta", "Ta", "Ta", "Ta", "Ta", "Ta", "Ta", "Ta", "Ta", "Ta", "Ta", "Ta", "Ta", "Ta", "Ta", "Ta", "Ta", "Ta", "Ta"], "cell": [[9.9156, 0.0, 0.0], [0.0, 7.390652, 0.0], [-0.110173, -1.354953, 21.16825]], "positions": [[2.310257, 5.685483, 16.467421], [0.722084, 3.449553, 17.260869], [2.362237, 1.220374, 17.755367], [0.717915, -0.952754, 18.5856], [2.348493, 4.165583, 19.346114], [0.71335, 1.931888, 20.098471], [2.371244, -0.25432, 20.783121], [0.818096, 6.247851, 0.418053], [2.472719, 4.059922, 1.144142], [0.815731, 1.827958, 1.840178], [2.465833, 6.965539, 2.623766], [0.808047, 4.802612, 3.470334], [2.460166, 2.53988, 3.994983], [0.81415, 0.263764, 4.732024], [2.320662, 2.8627, 15.207356], [0.741293, 0.494008, 15.125639], [2.438563, 5.765143, 13.827624], [0.76048, 3.47292, 13.081461], [2.417295, 1.196664, 12.587623], [0.765866, 6.391413, 11.702307], [2.427141, 4.145011, 10.942689], [0.768207, 1.894042, 10.274467], [2.424381, -0.342799, 9.493874], [0.775633, 4.851595, 8.624836], [2.429379, 2.583631, 8.116022], [0.767878, 0.30407, 7.366026], [2.444634, 5.518813, 6.050104], [0.791844, 3.196382, 6.054151], [5.673063, 5.738997, 16.452772], [4.030944, 3.459301, 17.211511], [5.679216, 1.193087, 17.738433], [4.016964, -0.965915, 18.56251], [5.671655, 4.175571, 19.358316], [4.017357, 1.944805, 20.057807], [5.66976, -0.25208, 20.77538], [4.123514, 6.248987, 0.408768], [5.774878, 4.059714, 1.137231], [4.12102, 1.829094, 1.835899], [5.770039, 6.965248, 2.620625], [4.112454, 4.801571, 3.468584], [5.765734, 2.54172, 3.988695], [4.120588, 0.260886, 4.732767], [5.698339, 2.803741, 15.152321], [4.027691, 0.508888, 15.20501], [5.725474, 5.731611, 13.829357], [4.052575, 3.461574, 13.118691], [5.717197, 1.195069, 12.600781], [4.07265, 6.380671, 11.700866], [5.726257, 4.137864, 10.95344], [4.073757, 1.894092, 10.276756], [5.728301, -0.341765, 9.496825], [4.082174, 4.849007, 8.627653], [5.733375, 2.582889, 8.11587], [4.074254, 0.299865, 7.365933], [5.74976, 5.517273, 6.046718], [4.098067, 3.192152, 6.050166], [9.0282, 5.6846, 16.464948], [7.32803, 3.457366, 17.21133], [8.998929, 1.220992, 17.754505], [7.334458, -0.965557, 18.561424], [8.995577, 4.165973, 19.345689], [7.324661, 1.944902, 20.057749], [8.968247, -0.254141, 20.78342], [7.429079, 6.248747, 0.408284], [9.076805, 4.059487, 1.144101], [7.42621, 1.829021, 1.835843], [9.074233, 6.965005, 2.623587], [7.419288, 4.801096, 3.468198], [9.07128, 2.53959, 3.995442], [7.422226, 0.260424, 4.732576], [9.074552, 2.860502, 15.206732], [7.367265, 0.507161, 15.207502], [9.016953, 5.76569, 13.824793], [7.381943, 3.462898, 13.119917], [9.016342, 1.197448, 12.586951], [7.373553, 6.381117, 11.700373], [9.023776, 4.145099, 10.942673], [7.378041, 1.89424, 10.276754], [9.032672, -0.342188, 9.49413], [7.385258, 4.849364, 8.627287], [9.037479, 2.583997, 8.11594], [7.378298, 0.299697, 7.365904], [9.054859, 5.518085, 6.047787], [7.400544, 3.191778, 6.050259]]}}, {"cell": "Σ5(210) tilt boundary with one W", "site": "in place of one Ta, 0.0 Å from site 7, with like sites only 2.83 Å apart, 8 neighbours at 2.71–2.85 Å and the next at 3.26", "energy_from_the_grain_eV": 0.078, "k_mesh": [3, 5, 2], "energy_eV": -835761.9111625609, "stress_GPa": [[1.0885, 0.0026, -0.2021], [0.0026, 1.3513, 0.4327], [-0.2021, 0.4327, 1.3142]], "total_site_moment_bohr_magnetons": 0.0, "start_made_by": "relaxation in the learned potential PET-OMat", "start_angstrom": {"symbols": ["Ta", "Ta", "Ta", "Ta", "Ta", "Ta", "Ta", "Ta", "Ta", "Ta", "Ta", "Ta", "Ta", "Ta", "Ta", "Ta", "Ta", "Ta", "Ta", "Ta", "Ta", "Ta", "Ta", "Ta", "Ta", "Ta", "Ta", "Ta", "Ta", "Ta", "Ta", "Ta", "Ta", "Ta", "Ta", "Ta", "Ta", "Ta", "Ta", "Ta", "Ta", "Ta", "Ta", "Ta", "Ta", "Ta", "Ta", "Ta", "Ta", "Ta", "W", "Ta", "Ta", "Ta", "Ta", "Ta", "Ta", "Ta", "Ta", "Ta", "Ta", "Ta", "Ta", "Ta", "Ta", "Ta", "Ta", "Ta", "Ta", "Ta", "Ta", "Ta", "Ta", "Ta", "Ta", "Ta", "Ta", "Ta", "Ta", "Ta", "Ta", "Ta", "Ta", "Ta"], "cell": [[9.9156, 0.0, 0.0], [0.0, 7.390652, 0.0], [-0.110173, -1.354953, 21.16825]], "positions": [[2.354299, 5.759848, 16.459045], [0.71642, 3.481058, 17.216602], [2.370111, 1.218131, 17.738164], [0.711073, -0.944925, 18.57576], [2.35948, 4.190542, 19.369541], [0.707302, 1.960148, 20.068377], [2.358046, -0.231694, 20.790076], [0.811407, 6.263855, 0.419051], [2.462725, 4.073524, 1.147626], [0.808368, 1.843194, 1.844285], [2.459407, 6.980164, 2.625642], [0.803738, 4.815826, 3.482278], [2.453208, 2.549384, 3.996744], [0.802697, 0.26315, 4.730333], [2.395889, 2.838737, 15.156547], [0.739762, 0.506307, 15.178433], [2.448159, 5.735409, 13.822695], [0.769557, 3.440029, 13.09122], [2.422211, 1.159513, 12.587861], [0.773992, 6.352395, 11.689066], [2.432464, 4.105994, 10.932637], [0.775523, 1.859949, 10.270486], [2.422119, -0.374732, 9.477614], [0.780987, 4.826657, 8.628709], [2.441158, 2.566661, 8.113574], [0.781917, 0.296407, 7.359309], [2.452021, 5.524197, 6.088337], [0.787865, 3.202893, 6.057033], [5.659379, 5.759287, 16.459484], [4.021079, 3.481253, 17.217589], [5.675382, 1.218745, 17.739999], [4.016412, -0.943524, 18.575903], [5.665071, 4.190603, 19.370448], [4.011978, 1.960426, 20.068652], [5.66276, -0.231728, 20.790923], [4.118489, 6.264334, 0.421328], [5.76872, 4.071793, 1.147367], [4.113747, 1.842388, 1.845906], [5.762649, 6.974084, 2.639038], [4.108594, 4.813699, 3.476277], [5.760526, 2.548432, 3.99634], [4.101257, 0.269494, 4.751649], [5.700643, 2.841117, 15.157883], [4.044769, 0.509386, 15.194805], [5.749832, 5.737599, 13.821141], [4.072838, 3.447153, 13.092547], [5.721148, 1.164074, 12.602791], [4.098497, 6.351853, 11.654273], [5.734342, 4.08693, 10.942755], [4.097292, 1.832943, 10.263542], [5.735636, -0.367913, 9.494288], [4.110644, 4.855017, 8.643589], [5.741365, 2.584513, 8.105329], [4.119951, 0.2869, 7.405073], [5.752442, 5.514383, 6.001992], [4.098814, 3.194594, 6.052918], [8.964438, 5.757956, 16.458698], [7.327221, 3.480121, 17.218022], [8.981427, 1.21722, 17.737906], [7.321584, -0.944156, 18.575584], [8.970325, 4.19024, 19.369568], [7.317829, 1.960095, 20.068759], [8.967764, -0.232026, 20.789709], [7.42039, 6.264041, 0.421461], [9.074622, 4.073517, 1.147522], [7.418249, 1.841817, 1.845563], [9.066485, 6.979171, 2.626668], [7.415428, 4.813149, 3.475621], [9.066245, 2.545709, 3.995498], [7.413346, 0.268263, 4.750377], [9.006202, 2.835398, 15.157062], [7.348428, 0.507206, 15.193171], [9.051035, 5.733422, 13.822629], [7.381984, 3.446827, 13.093618], [9.021078, 1.159195, 12.588213], [7.364935, 6.352206, 11.65509], [9.035514, 4.106844, 10.933048], [7.368186, 1.833041, 10.264485], [9.048765, -0.374059, 9.477631], [7.365449, 4.856019, 8.643274], [9.039376, 2.567041, 8.117352], [7.362353, 0.290452, 7.402603], [9.04885, 5.528524, 6.084906], [7.405734, 3.195526, 6.053479]]}, "relaxed_by_dft_angstrom": {"symbols": ["Ta", "Ta", "Ta", "Ta", "Ta", "Ta", "Ta", "Ta", "Ta", "Ta", "Ta", "Ta", "Ta", "Ta", "Ta", "Ta", "Ta", "Ta", "Ta", "Ta", "Ta", "Ta", "Ta", "Ta", "Ta", "Ta", "Ta", "Ta", "Ta", "Ta", "Ta", "Ta", "Ta", "Ta", "Ta", "Ta", "Ta", "Ta", "Ta", "Ta", "Ta", "Ta", "Ta", "Ta", "Ta", "Ta", "Ta", "Ta", "Ta", "Ta", "W", "Ta", "Ta", "Ta", "Ta", "Ta", "Ta", "Ta", "Ta", "Ta", "Ta", "Ta", "Ta", "Ta", "Ta", "Ta", "Ta", "Ta", "Ta", "Ta", "Ta", "Ta", "Ta", "Ta", "Ta", "Ta", "Ta", "Ta", "Ta", "Ta", "Ta", "Ta", "Ta", "Ta"], "cell": [[9.9156, 0.0, 0.0], [0.0, 7.390652, 0.0], [-0.110173, -1.354953, 21.16825]], "positions": [[2.370005, 5.754525, 16.465237], [0.723143, 3.477779, 17.21618], [2.374807, 1.213078, 17.734047], [0.718337, -0.95019, 18.579114], [2.366333, 4.188816, 19.368774], [0.713262, 1.958671, 20.064825], [2.365317, -0.23099, 20.789724], [0.818035, 6.265972, 0.420847], [2.469059, 4.07659, 1.145079], [0.815394, 1.844999, 1.841435], [2.469912, 6.986344, 2.633375], [0.807951, 4.82278, 3.477307], [2.459002, 2.560729, 3.990516], [0.813174, 0.273601, 4.733043], [2.393859, 2.826759, 15.156472], [0.741354, 0.497363, 15.135828], [2.425635, 5.718519, 13.830216], [0.759023, 3.430539, 13.091089], [2.415037, 1.163495, 12.574287], [0.764415, 6.35442, 11.706289], [2.424346, 4.112183, 10.933421], [0.76764, 1.87037, 10.261638], [2.408243, -0.371971, 9.492237], [0.774903, 4.823259, 8.625758], [2.43523, 2.560444, 8.108201], [0.769774, 0.283032, 7.362008], [2.449018, 5.522874, 6.076315], [0.79131, 3.194971, 6.051161], [5.673967, 5.753257, 16.46416], [4.027064, 3.475858, 17.218836], [5.68074, 1.214367, 17.735535], [4.02395, -0.948793, 18.578225], [5.672315, 4.190343, 19.371548], [4.01874, 1.959827, 20.065975], [5.669596, -0.231747, 20.791068], [4.125015, 6.268913, 0.427166], [5.774442, 4.077423, 1.147117], [4.121518, 1.845978, 1.841896], [5.769602, 6.988493, 2.648106], [4.11436, 4.825792, 3.475399], [5.765426, 2.564565, 3.989859], [4.109846, 0.291982, 4.77029], [5.699306, 2.833957, 15.159675], [4.045767, 0.505201, 15.163554], [5.725633, 5.724454, 13.825686], [4.063826, 3.435221, 13.093315], [5.71615, 1.164988, 12.599386], [4.091403, 6.355232, 11.665312], [5.724921, 4.094585, 10.947385], [4.090837, 1.844903, 10.257888], [5.727798, -0.365234, 9.501649], [4.103729, 4.846577, 8.651641], [5.733578, 2.580144, 8.098757], [4.108308, 0.278327, 7.422454], [5.750015, 5.517062, 6.024332], [4.094521, 3.198821, 6.045775], [8.978365, 5.753911, 16.465372], [7.334646, 3.475791, 17.21892], [8.986484, 1.212838, 17.73393], [7.328354, -0.948986, 18.578183], [8.978289, 4.188791, 19.368805], [7.323358, 1.959848, 20.066127], [8.973799, -0.231077, 20.78975], [7.426959, 6.268778, 0.427284], [9.080136, 4.076565, 1.145286], [7.425014, 1.845996, 1.842029], [9.069069, 6.986006, 2.634327], [7.416926, 4.825879, 3.475574], [9.071884, 2.561088, 3.990361], [7.432914, 0.292378, 4.770746], [9.004691, 2.825407, 15.156653], [7.351055, 0.504357, 15.162799], [9.024381, 5.716855, 13.830191], [7.370029, 3.434837, 13.093232], [9.018173, 1.162831, 12.574194], [7.353239, 6.354948, 11.665104], [9.025354, 4.111774, 10.933007], [7.360003, 1.844074, 10.257831], [9.048264, -0.371999, 9.49209], [7.362889, 4.846179, 8.650591], [9.031132, 2.559012, 8.108423], [7.344297, 0.276432, 7.423002], [9.050098, 5.522531, 6.072281], [7.403714, 3.198716, 6.045888]]}}, {"cell": "Σ5(210) tilt boundary with one W", "site": "in place of one Ta, 0.0 Å from site 9, with like sites only 2.87 Å apart, 14 neighbours at 2.74–3.40 Å and the next at 4.40", "energy_from_the_grain_eV": 0.145, "k_mesh": [3, 5, 2], "energy_eV": -835761.8455670677, "stress_GPa": [[1.0883, -0.0006, -0.1974], [-0.0006, 1.4199, 0.2712], [-0.1974, 0.2712, 1.2563]], "total_site_moment_bohr_magnetons": 0.0, "start_made_by": "relaxation in the learned potential PET-OMat", "start_angstrom": {"symbols": ["Ta", "Ta", "Ta", "Ta", "Ta", "Ta", "Ta", "Ta", "Ta", "Ta", "Ta", "Ta", "Ta", "Ta", "Ta", "Ta", "Ta", "Ta", "Ta", "Ta", "Ta", "Ta", "Ta", "Ta", "Ta", "Ta", "Ta", "Ta", "Ta", "Ta", "Ta", "Ta", "Ta", "Ta", "Ta", "Ta", "Ta", "Ta", "Ta", "Ta", "Ta", "Ta", "Ta", "Ta", "Ta", "Ta", "Ta", "Ta", "Ta", "W", "Ta", "Ta", "Ta", "Ta", "Ta", "Ta", "Ta", "Ta", "Ta", "Ta", "Ta", "Ta", "Ta", "Ta", "Ta", "Ta", "Ta", "Ta", "Ta", "Ta", "Ta", "Ta", "Ta", "Ta", "Ta", "Ta", "Ta", "Ta", "Ta", "Ta", "Ta", "Ta", "Ta", "Ta"], "cell": [[9.9156, 0.0, 0.0], [0.0, 7.390652, 0.0], [-0.110173, -1.354953, 21.16825]], "positions": [[2.357008, 5.758645, 16.468557], [0.717064, 3.469981, 17.219411], [2.374972, 1.201914, 17.729085], [0.713753, -0.964166, 18.586923], [2.363468, 4.167994, 19.369803], [0.710731, 1.938066, 20.064045], [2.360517, -0.252031, 20.793611], [0.814643, 6.241686, 0.42248], [2.466704, 4.048372, 1.142816], [0.810026, 1.82002, 1.848558], [2.45896, 6.951005, 2.631086], [0.805625, 4.788368, 3.475544], [2.459141, 2.528984, 3.995143], [0.808232, 0.251567, 4.745342], [2.385063, 2.839926, 15.162267], [0.745431, 0.517565, 15.130493], [2.427344, 5.752899, 13.839212], [0.767806, 3.46655, 13.091595], [2.438895, 1.216069, 12.545398], [0.77195, 6.394641, 11.711481], [2.448307, 4.133827, 10.9365], [0.760147, 1.904728, 10.277785], [2.444374, -0.309773, 9.531346], [0.78949, 4.856163, 8.623264], [2.457909, 2.560213, 8.148104], [0.772817, 0.291067, 7.381521], [2.448678, 5.502202, 6.014617], [0.803817, 3.185925, 6.065661], [5.659745, 5.757365, 16.466632], [4.024386, 3.46913, 17.212794], [5.677705, 1.20145, 17.72961], [4.019257, -0.966246, 18.587294], [5.666961, 4.167938, 19.370216], [4.015598, 1.937676, 20.062046], [5.667117, -0.252141, 20.793129], [4.120137, 6.241568, 0.41975], [5.772856, 4.048484, 1.142713], [4.117492, 1.818716, 1.844212], [5.76879, 6.951575, 2.630955], [4.112408, 4.787878, 3.469007], [5.765903, 2.529782, 3.994068], [4.112654, 0.249668, 4.730356], [5.712113, 2.836677, 15.163303], [4.049608, 0.518696, 15.111148], [5.744605, 5.75044, 13.839064], [4.071499, 3.476838, 13.12577], [5.697048, 1.215798, 12.545844], [4.07497, 6.387619, 11.728488], [5.707362, 4.134878, 10.93603], [4.075952, 1.910396, 10.268356], [5.711447, -0.309967, 9.530642], [4.084016, 4.868873, 8.618902], [5.708319, 2.559006, 8.14859], [4.069392, 0.270585, 7.36352], [5.749674, 5.504206, 6.016648], [4.099015, 3.169409, 6.059326], [8.96776, 5.758723, 16.466363], [7.330428, 3.470406, 17.220844], [8.98447, 1.201981, 17.731334], [7.324042, -0.96424, 18.585498], [8.973257, 4.169278, 19.372267], [7.320998, 1.937928, 20.063855], [8.971425, -0.252163, 20.794893], [7.425859, 6.241691, 0.422576], [9.07758, 4.048885, 1.145464], [7.425638, 1.820306, 1.848059], [9.071566, 6.953227, 2.63783], [7.419553, 4.789116, 3.475573], [9.070083, 2.529266, 4.008009], [7.415008, 0.252397, 4.74592], [9.004414, 2.845993, 15.157653], [7.352673, 0.514571, 15.132116], [9.046235, 5.750607, 13.83444], [7.37424, 3.466455, 13.091231], [9.025165, 1.198419, 12.586129], [7.378076, 6.394874, 11.712136], [9.035217, 4.159108, 10.931834], [7.391269, 1.904535, 10.278214], [9.035722, -0.341751, 9.504109], [7.378517, 4.856369, 8.622364], [9.040781, 2.582108, 8.112855], [7.372312, 0.291028, 7.381337], [9.056739, 5.508848, 6.030656], [7.39146, 3.186553, 6.064765]]}, "relaxed_by_dft_angstrom": {"symbols": ["Ta", "Ta", "Ta", "Ta", "Ta", "Ta", "Ta", "Ta", "Ta", "Ta", "Ta", "Ta", "Ta", "Ta", "Ta", "Ta", "Ta", "Ta", "Ta", "Ta", "Ta", "Ta", "Ta", "Ta", "Ta", "Ta", "Ta", "Ta", "Ta", "Ta", "Ta", "Ta", "Ta", "Ta", "Ta", "Ta", "Ta", "Ta", "Ta", "Ta", "Ta", "Ta", "Ta", "Ta", "Ta", "Ta", "Ta", "Ta", "Ta", "W", "Ta", "Ta", "Ta", "Ta", "Ta", "Ta", "Ta", "Ta", "Ta", "Ta", "Ta", "Ta", "Ta", "Ta", "Ta", "Ta", "Ta", "Ta", "Ta", "Ta", "Ta", "Ta", "Ta", "Ta", "Ta", "Ta", "Ta", "Ta", "Ta", "Ta", "Ta", "Ta", "Ta", "Ta"], "cell": [[9.9156, 0.0, 0.0], [0.0, 7.390652, 0.0], [-0.110173, -1.354953, 21.16825]], "positions": [[2.369971, 5.739283, 16.45947], [0.723043, 3.461471, 17.222173], [2.377672, 1.197755, 17.734216], [0.718795, -0.964605, 18.575578], [2.368231, 4.170255, 19.36757], [0.713401, 1.939709, 20.065314], [2.364264, -0.251819, 20.787863], [0.818068, 6.242623, 0.419912], [2.469588, 4.049782, 1.147052], [0.814498, 1.823672, 1.847034], [2.461671, 6.952097, 2.620855], [0.806303, 4.788216, 3.483123], [2.459069, 2.523194, 3.999028], [0.814186, 0.243549, 4.735039], [2.383596, 2.823788, 15.163463], [0.743221, 0.506996, 15.146076], [2.413152, 5.744937, 13.828407], [0.760994, 3.460748, 13.09291], [2.435304, 1.212011, 12.541974], [0.768796, 6.389658, 11.698194], [2.443055, 4.133355, 10.939938], [0.749799, 1.9031, 10.276167], [2.442925, -0.302177, 9.517014], [0.781038, 4.864733, 8.632754], [2.454832, 2.590787, 8.16135], [0.777274, 0.320179, 7.367996], [2.448129, 5.504732, 6.053772], [0.803921, 3.194041, 6.067828], [5.672293, 5.739003, 16.458615], [4.02907, 3.458523, 17.21476], [5.679857, 1.197827, 17.734703], [4.024214, -0.96777, 18.576576], [5.672621, 4.170395, 19.367879], [4.019299, 1.939525, 20.065421], [5.671595, -0.251759, 20.787611], [4.124119, 6.241718, 0.414751], [5.776179, 4.050061, 1.146968], [4.121342, 1.820345, 1.841735], [5.774321, 6.952336, 2.62047], [4.11328, 4.784396, 3.476982], [5.768696, 2.523629, 3.997458], [4.121006, 0.235079, 4.714846], [5.710755, 2.822914, 15.163579], [4.046949, 0.506835, 15.136567], [5.730662, 5.744456, 13.827884], [4.063923, 3.473289, 13.129453], [5.691452, 1.212151, 12.541819], [4.068881, 6.386775, 11.713151], [5.699648, 4.133299, 10.939993], [4.071785, 1.916231, 10.274438], [5.70531, -0.302896, 9.516396], [4.079318, 4.88635, 8.62123], [5.703892, 2.590363, 8.161728], [4.069373, 0.298245, 7.346664], [5.745424, 5.505621, 6.055844], [4.097845, 3.164026, 6.059372], [8.979939, 5.743881, 16.456505], [7.334383, 3.461841, 17.223075], [8.986765, 1.199177, 17.733102], [7.329443, -0.9642, 18.574661], [8.978403, 4.173202, 19.370156], [7.325331, 1.939746, 20.065278], [8.975601, -0.251587, 20.7899], [7.430542, 6.242841, 0.419752], [9.080533, 4.050175, 1.150265], [7.42907, 1.823778, 1.846646], [9.075666, 6.957798, 2.629043], [7.421147, 4.788675, 3.483371], [9.071674, 2.526741, 4.012817], [7.425124, 0.244312, 4.735495], [9.003707, 2.839519, 15.159416], [7.350084, 0.506028, 15.149494], [9.029663, 5.748992, 13.822741], [7.36703, 3.460702, 13.092429], [9.02122, 1.194089, 12.580698], [7.369064, 6.389295, 11.697681], [9.02921, 4.154138, 10.939394], [7.393619, 1.902621, 10.276653], [9.032256, -0.338381, 9.488948], [7.37829, 4.864423, 8.632686], [9.037112, 2.595923, 8.116593], [7.364277, 0.318641, 7.368216], [9.054285, 5.514779, 6.077531], [7.388045, 3.193033, 6.066876]]}}], "run_times": ["r²SCAN equation of state in the DFT code (1 atoms): 13 s on 16 vCPUs (Intel Xeon).", "vibrations with the learned potential PET-OMat (128 atoms): 99 s on 16 vCPUs (AMD EPYC).", "search for sites, and vibrations, with the learned potential PET-OMat, 4 runs (80 to 128 atoms): 107 to 142 s each on 16 vCPUs (AMD EPYC, Intel Xeon).", "r²SCAN relaxation, 14 runs (80 to 128 atoms): 41 to 1,240 s each on 16 vCPUs (AMD EPYC, Intel Xeon).", "search for the boundary's structure with the learned potential PET-OMat, 3 runs (80 to 108 atoms): 35 to 61 s each on 16 vCPUs (AMD EPYC)."]}